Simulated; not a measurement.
{"material": "La in Co at 650 K", "family": "solutes at the grain boundaries of liners, plugs and other chip metals", "design": {"metal": "Co", "solute": "La", "kelvin": 650}, "subject": "A solute's segregation to high-angle grain boundaries of a metal", "method": "The DFT code: r²SCAN with PAW at 420 eV and Gaussian smearing of 0.2 eV, extrapolated to none, with spin where the host is Co, and a starting spin on solutes that may keep one. One solute lies in a crystal of 96 to 128 atoms, or at one of three high-angle boundaries in a periodic bicrystal of 80 to 112. The learned potential PET-OMat (or PET-MAD, for Ti, and for O and F in Co, Mo and W) picks up to four sites at each, and DFT relaxes them. The boundaries' widths, the harmonic vibrations and the thermal expansion come from such a potential. White and Coghlan's isotherm combines the sites. Each energy is corrected, from DFT's stress, for the strain that the cell would release if the grain could swell or the boundary widen. The boundary's stiffness is the potential's.", "check_against_measurements": {"summary": "No usable free energy of one solute was found measured in any of these metals, so the checks are on others. On fourteen pairs in Cu, Ni, Al, Pt and Nb, the change between two solutes was 0.28 eV off, against 0.46 for predicting no change, and on ten in Fe it was 0.55 against 0.35, mostly since P and S were 1.1 and 0.7 eV too strong, with nearly every large change in the right direction. The measured values were about 0.6 of ours, so the error grows with the strength. Four pairs in hcp metals were checked, which is too few for a verdict. Ca and Y in Mg (−0.37 and −0.25 eV) were near the −0.32 and −0.27 that we derived from single boundaries' profiles (Mouhib 2024, whose own value from the peak is about −0.16, and Robson 2016). Co and Cr in Zr were too strong by 1.2 and 0.5 eV, against tracer diffusion's −0.07 and 0 (Corvalán Moya 2007), and the cause is unchecked. In an as-grown Ru film, which needn't be at equilibrium, one impurity that segregates in our calculation wasn't enriched at the boundaries (Wang and co-workers). Nothing checks the deepest site or the added volume, and the clean boundaries' energies, which the reports print, failed a check against hot metals, by threefold in W and Mo.", "properties": {"free energy of segregation to the boundaries": {"bar": "unchecked", "least_change_taken_as_resolved": "0.7 eV"}}, "failed": {"a clean boundary's energy": "an error in a change of 0.60 in the logarithm, against a bar of 0.30 and 0.50 for predicting no change"}}, "limits": "Three ordered boundaries stand for a polycrystal's. The sites fill independently, so solutes neither attract nor repel one another, beyond their own images 5 to 10 Å away. Whether the solute would dissolve or precipitate isn't tested. A site is set aside if the boundary rebuilds around it and stays so without the solute. In the small cell one grain can slide about 1 Å towards a solute. Such sites are kept, and their number is rough. A solute with no preference comes out near −0.05 eV, since the sites that are counted can make several monolayers. The boundaries in Ti, hcp Co and Au include twins or other boundaries of low energy, since some that are more general rebuild in the potential. r²SCAN in the DFT code gives hcp Co a fault of −75 mJ/m², against a measured 27 (Korner 1983), and magnetises Pd, which is held nonmagnetic here. The causes are unchecked. A solute with spin starts from one state in each cell, and no lower one is sought. In test cells of non-magnetic metals, of which only Cu's had a grain boundary, other starts lowered none by more than 0.13 eV, except Co in Au (0.7 eV). At the twist boundaries of Ti and hcp Co, the k-mesh lacks some of the cell's symmetry along its long axis, which the DFT code may warn of. The effect wasn't measured.", "values": [{"property": "volume that one dissolved atom adds", "value": 16.453, "unit": "Å³"}, {"property": "free energy of segregation to the boundaries", "value": -2.86, "unit": "eV"}, {"property": "segregation energy at the deepest site that was calculated", "value": -3.333, "unit": "eV"}], "free_energy_of_segregation_eV_by_kelvin": {"400": -2.847, "500": -2.85, "600": -2.856, "700": -2.866, "800": -2.88, "900": -2.897}, "report": "Co is fcc here, with a = 3.514 Å and a bulk modulus of 210 GPa, and is ferromagnetic, with 1.95 µB an atom.\nIn the grain, La (in place of one Co, 12 neighbours at 2.66 Å and the next at 3.49, -0.2 µB) changes the volume by +16.45 Å³, or +152% of one Co atom's. The learned potential PET-OMat relaxed that cell, and r²SCAN relaxed it further.\nThe energy to move one La from the grain to each site, without vibrations, so that a negative one attracts it. The learned potential PET-OMat picked and first relaxed these sites, and r²SCAN in the DFT code relaxed them further wherever its forces asked for that. A site's number names a place in that clean boundary, and is the same for every solute in this metal. Its count can take in other sites that are nearly alike.\n  Σ5(210) tilt, clean 1.48 J/m² at 0 K:\n    -2.57 eV, counted as 7.2 sites/nm² (interstitial, 13 neighbours at 2.66–3.05 Å and the next at 3.50, -0.2 µB)\n    -2.43 eV, counted as 14.5 sites/nm² (in place of one Co, 0.4 Å from site 2, 18 neighbours at 2.65–3.56 Å and the next at 3.86, -0.2 µB)\n    -2.42 eV, counted as 7.2 sites/nm² (in place of one Co, 0.2 Å from site 3, 12 neighbours at 2.69–2.85 Å and the next at 3.52, -0.2 µB)\n  Σ5(310) tilt, clean 1.42 J/m² at 0 K:\n    -3.33 eV, counted as 10.2 sites/nm² (in place of one Co, 1.2 Å from site 4, 20 neighbours at 2.78–3.60 Å and the next at 3.87, -0.2 µB)\n    -2.83 eV, counted as 5.1 sites/nm² (in place of one Co, 0.1 Å from site 2, 14 neighbours at 2.71–2.96 Å and the next at 3.42, -0.2 µB)\n    -2.48 eV, counted as 5.1 sites/nm² (in place of one Co, 1.0 Å from site 6, 5 neighbours at 2.50–2.80 Å and the next at 2.92, -0.2 µB)\n    Sites set aside, since the metal stayed rebuilt in the potential once the solute was gone: 1.\n  Σ5(100) twist, clean 1.22 J/m² at 0 K:\n    -2.35 eV, counted as 6.5 sites/nm² (in place of one Co, 0.1 Å from site 5, 12 neighbours at 2.68–2.93 Å and the next at 3.23, -0.2 µB)\n    -2.24 eV, counted as 16.2 sites/nm² (in place of one Co, 0.3 Å from site 2, 10 neighbours at 2.45–2.88 Å and the next at 3.09, -0.2 µB)\n    -2.23 eV, counted as 6.5 sites/nm² (in place of one Co, 0.3 Å from site 4, with like sites only 2.28 Å apart, 11 neighbours at 2.44–2.94 Å and the next at 3.16, -0.2 µB)\n    Sites set aside, since the metal stayed rebuilt in the potential once the solute was gone: 2.\nTo the three boundaries together, at 650 K and a quarter of a monolayer, the free energy of segregation is -2.86 eV. It would be -2.72 without the vibrations and thermal expansion, which are the learned potential's, on the structures that it relaxed.", "cells": [{"cell": "clean grain", "dft_version": "0.2.0", "k_mesh": [6, 6, 6], "energy_eV": -554207.6411889852, "stress_GPa": [[0.1289, 0.0, -0.0], [0.0, 0.1289, 0.0], [-0.0, 0.0, 0.1289]], "total_site_moment_bohr_magnetons": 210.28, "start_made_by": "the ideal lattice", "start_angstrom": {"symbols": ["Co", "Co", "Co", "Co", "Co", "Co", "Co", "Co", "Co", "Co", "Co", "Co", "Co", "Co", "Co", "Co", "Co", "Co", "Co", "Co", "Co", "Co", "Co", "Co", "Co", "Co", "Co", "Co", "Co", "Co", "Co", "Co", "Co", "Co", "Co", "Co", "Co", "Co", "Co", "Co", "Co", "Co", "Co", "Co", "Co", "Co", "Co", "Co", "Co", "Co", "Co", "Co", "Co", "Co", "Co", "Co", "Co", "Co", "Co", "Co", "Co", "Co", "Co", "Co", "Co", "Co", "Co", "Co", "Co", "Co", "Co", "Co", "Co", "Co", "Co", "Co", "Co", "Co", "Co", "Co", "Co", "Co", "Co", "Co", "Co", "Co", "Co", "Co", "Co", "Co", "Co", "Co", "Co", "Co", "Co", "Co", "Co", "Co", "Co", "Co", "Co", "Co", "Co", "Co", "Co", "Co", "Co", "Co"], "cell": [[10.5414, 0.0, 0.0], [0.0, 10.5414, 0.0], [0.0, 0.0, 10.5414]], "positions": [[0.0, 0.0, 0.0], [0.0, 1.7569, 1.7569], [1.7569, 0.0, 1.7569], [1.7569, 1.7569, 0.0], [0.0, 0.0, 3.5138], [0.0, 1.7569, 5.2707], [1.7569, 0.0, 5.2707], [1.7569, 1.7569, 3.5138], [0.0, 0.0, 7.0276], [0.0, 1.7569, 8.7845], [1.7569, 0.0, 8.7845], [1.7569, 1.7569, 7.0276], [0.0, 3.5138, 0.0], [0.0, 5.2707, 1.7569], [1.7569, 3.5138, 1.7569], [1.7569, 5.2707, 0.0], [0.0, 3.5138, 3.5138], [0.0, 5.2707, 5.2707], [1.7569, 3.5138, 5.2707], [1.7569, 5.2707, 3.5138], [0.0, 3.5138, 7.0276], [0.0, 5.2707, 8.7845], [1.7569, 3.5138, 8.7845], [1.7569, 5.2707, 7.0276], [0.0, 7.0276, 0.0], [0.0, 8.7845, 1.7569], [1.7569, 7.0276, 1.7569], [1.7569, 8.7845, 0.0], [0.0, 7.0276, 3.5138], [0.0, 8.7845, 5.2707], [1.7569, 7.0276, 5.2707], [1.7569, 8.7845, 3.5138], [0.0, 7.0276, 7.0276], [0.0, 8.7845, 8.7845], [1.7569, 7.0276, 8.7845], [1.7569, 8.7845, 7.0276], [3.5138, 0.0, 0.0], [3.5138, 1.7569, 1.7569], [5.2707, 0.0, 1.7569], [5.2707, 1.7569, 0.0], [3.5138, 0.0, 3.5138], [3.5138, 1.7569, 5.2707], [5.2707, 0.0, 5.2707], [5.2707, 1.7569, 3.5138], [3.5138, 0.0, 7.0276], [3.5138, 1.7569, 8.7845], [5.2707, 0.0, 8.7845], [5.2707, 1.7569, 7.0276], [3.5138, 3.5138, 0.0], [3.5138, 5.2707, 1.7569], [5.2707, 3.5138, 1.7569], [5.2707, 5.2707, 0.0], [3.5138, 3.5138, 3.5138], [3.5138, 5.2707, 5.2707], [5.2707, 3.5138, 5.2707], [5.2707, 5.2707, 3.5138], [3.5138, 3.5138, 7.0276], [3.5138, 5.2707, 8.7845], [5.2707, 3.5138, 8.7845], [5.2707, 5.2707, 7.0276], [3.5138, 7.0276, 0.0], [3.5138, 8.7845, 1.7569], [5.2707, 7.0276, 1.7569], [5.2707, 8.7845, 0.0], [3.5138, 7.0276, 3.5138], [3.5138, 8.7845, 5.2707], [5.2707, 7.0276, 5.2707], [5.2707, 8.7845, 3.5138], [3.5138, 7.0276, 7.0276], [3.5138, 8.7845, 8.7845], [5.2707, 7.0276, 8.7845], [5.2707, 8.7845, 7.0276], [7.0276, 0.0, 0.0], [7.0276, 1.7569, 1.7569], [8.7845, 0.0, 1.7569], [8.7845, 1.7569, 0.0], [7.0276, 0.0, 3.5138], [7.0276, 1.7569, 5.2707], [8.7845, 0.0, 5.2707], [8.7845, 1.7569, 3.5138], [7.0276, 0.0, 7.0276], [7.0276, 1.7569, 8.7845], [8.7845, 0.0, 8.7845], [8.7845, 1.7569, 7.0276], [7.0276, 3.5138, 0.0], [7.0276, 5.2707, 1.7569], [8.7845, 3.5138, 1.7569], [8.7845, 5.2707, 0.0], [7.0276, 3.5138, 3.5138], [7.0276, 5.2707, 5.2707], [8.7845, 3.5138, 5.2707], [8.7845, 5.2707, 3.5138], [7.0276, 3.5138, 7.0276], [7.0276, 5.2707, 8.7845], [8.7845, 3.5138, 8.7845], [8.7845, 5.2707, 7.0276], [7.0276, 7.0276, 0.0], [7.0276, 8.7845, 1.7569], [8.7845, 7.0276, 1.7569], [8.7845, 8.7845, 0.0], [7.0276, 7.0276, 3.5138], [7.0276, 8.7845, 5.2707], [8.7845, 7.0276, 5.2707], [8.7845, 8.7845, 3.5138], [7.0276, 7.0276, 7.0276], [7.0276, 8.7845, 8.7845], [8.7845, 7.0276, 8.7845], [8.7845, 8.7845, 7.0276]]}, "relaxed_by_dft_angstrom": {"symbols": ["Co", "Co", "Co", "Co", "Co", "Co", "Co", "Co", "Co", "Co", "Co", "Co", "Co", "Co", "Co", "Co", "Co", "Co", "Co", "Co", "Co", "Co", "Co", "Co", "Co", "Co", "Co", "Co", "Co", "Co", "Co", "Co", "Co", "Co", "Co", "Co", "Co", "Co", "Co", "Co", "Co", "Co", "Co", "Co", "Co", "Co", "Co", "Co", "Co", "Co", "Co", "Co", "Co", "Co", "Co", "Co", "Co", "Co", "Co", "Co", "Co", "Co", "Co", "Co", "Co", "Co", "Co", "Co", "Co", "Co", "Co", "Co", "Co", "Co", "Co", "Co", "Co", "Co", "Co", "Co", "Co", "Co", "Co", "Co", "Co", "Co", "Co", "Co", "Co", "Co", "Co", "Co", "Co", "Co", "Co", "Co", "Co", "Co", "Co", "Co", "Co", "Co", "Co", "Co", "Co", "Co", "Co", "Co"], "cell": [[10.5414, 0.0, 0.0], [0.0, 10.5414, 0.0], [0.0, 0.0, 10.5414]], "positions": [[0.0, 0.0, 0.0], [0.0, 1.7569, 1.7569], [1.7569, 0.0, 1.7569], [1.7569, 1.7569, 0.0], [0.0, 0.0, 3.5138], [0.0, 1.7569, 5.2707], [1.7569, 0.0, 5.2707], [1.7569, 1.7569, 3.5138], [0.0, 0.0, 7.0276], [0.0, 1.7569, 8.7845], [1.7569, 0.0, 8.7845], [1.7569, 1.7569, 7.0276], [0.0, 3.5138, 0.0], [0.0, 5.2707, 1.7569], [1.7569, 3.5138, 1.7569], [1.7569, 5.2707, 0.0], [0.0, 3.5138, 3.5138], [0.0, 5.2707, 5.2707], [1.7569, 3.5138, 5.2707], [1.7569, 5.2707, 3.5138], [0.0, 3.5138, 7.0276], [0.0, 5.2707, 8.7845], [1.7569, 3.5138, 8.7845], [1.7569, 5.2707, 7.0276], [0.0, 7.0276, 0.0], [0.0, 8.7845, 1.7569], [1.7569, 7.0276, 1.7569], [1.7569, 8.7845, 0.0], [0.0, 7.0276, 3.5138], [0.0, 8.7845, 5.2707], [1.7569, 7.0276, 5.2707], [1.7569, 8.7845, 3.5138], [0.0, 7.0276, 7.0276], [0.0, 8.7845, 8.7845], [1.7569, 7.0276, 8.7845], [1.7569, 8.7845, 7.0276], [3.5138, 0.0, 0.0], [3.5138, 1.7569, 1.7569], [5.2707, 0.0, 1.7569], [5.2707, 1.7569, 0.0], [3.5138, 0.0, 3.5138], [3.5138, 1.7569, 5.2707], [5.2707, 0.0, 5.2707], [5.2707, 1.7569, 3.5138], [3.5138, 0.0, 7.0276], [3.5138, 1.7569, 8.7845], [5.2707, 0.0, 8.7845], [5.2707, 1.7569, 7.0276], [3.5138, 3.5138, 0.0], [3.5138, 5.2707, 1.7569], [5.2707, 3.5138, 1.7569], [5.2707, 5.2707, 0.0], [3.5138, 3.5138, 3.5138], [3.5138, 5.2707, 5.2707], [5.2707, 3.5138, 5.2707], [5.2707, 5.2707, 3.5138], [3.5138, 3.5138, 7.0276], [3.5138, 5.2707, 8.7845], [5.2707, 3.5138, 8.7845], [5.2707, 5.2707, 7.0276], [3.5138, 7.0276, 0.0], [3.5138, 8.7845, 1.7569], [5.2707, 7.0276, 1.7569], [5.2707, 8.7845, 0.0], [3.5138, 7.0276, 3.5138], [3.5138, 8.7845, 5.2707], [5.2707, 7.0276, 5.2707], [5.2707, 8.7845, 3.5138], [3.5138, 7.0276, 7.0276], [3.5138, 8.7845, 8.7845], [5.2707, 7.0276, 8.7845], [5.2707, 8.7845, 7.0276], [7.0276, 0.0, 0.0], [7.0276, 1.7569, 1.7569], [8.7845, 0.0, 1.7569], [8.7845, 1.7569, 0.0], [7.0276, 0.0, 3.5138], [7.0276, 1.7569, 5.2707], [8.7845, 0.0, 5.2707], [8.7845, 1.7569, 3.5138], [7.0276, 0.0, 7.0276], [7.0276, 1.7569, 8.7845], [8.7845, 0.0, 8.7845], [8.7845, 1.7569, 7.0276], [7.0276, 3.5138, 0.0], [7.0276, 5.2707, 1.7569], [8.7845, 3.5138, 1.7569], [8.7845, 5.2707, 0.0], [7.0276, 3.5138, 3.5138], [7.0276, 5.2707, 5.2707], [8.7845, 3.5138, 5.2707], [8.7845, 5.2707, 3.5138], [7.0276, 3.5138, 7.0276], [7.0276, 5.2707, 8.7845], [8.7845, 3.5138, 8.7845], [8.7845, 5.2707, 7.0276], [7.0276, 7.0276, 0.0], [7.0276, 8.7845, 1.7569], [8.7845, 7.0276, 1.7569], [8.7845, 8.7845, 0.0], [7.0276, 7.0276, 3.5138], [7.0276, 8.7845, 5.2707], [8.7845, 7.0276, 5.2707], [8.7845, 8.7845, 3.5138], [7.0276, 7.0276, 7.0276], [7.0276, 8.7845, 8.7845], [8.7845, 7.0276, 8.7845], [8.7845, 8.7845, 7.0276]]}}, {"cell": "grain with one La", "site": "in place of one Co, 12 neighbours at 2.66 Å and the next at 3.49, -0.2 µB", "energy_from_the_grain_eV": 0.0, "dft_version": "0.2.0", "k_mesh": [6, 6, 6], "energy_eV": -555337.0643265863, "stress_GPa": [[-2.8194, -0.0, -0.0], [-0.0, -2.8194, 0.0], [-0.0, 0.0, -2.8194]], "total_site_moment_bohr_magnetons": 206.54, "start_made_by": "relaxation in the learned potential PET-OMat", "start_angstrom": {"symbols": ["La", "Co", "Co", "Co", "Co", "Co", "Co", "Co", "Co", "Co", "Co", "Co", "Co", "Co", "Co", "Co", "Co", "Co", "Co", "Co", "Co", "Co", "Co", "Co", "Co", "Co", "Co", "Co", "Co", "Co", "Co", "Co", "Co", "Co", "Co", "Co", "Co", "Co", "Co", "Co", "Co", "Co", "Co", "Co", "Co", "Co", "Co", "Co", "Co", "Co", "Co", "Co", "Co", "Co", "Co", "Co", "Co", "Co", "Co", "Co", "Co", "Co", "Co", "Co", "Co", "Co", "Co", "Co", "Co", "Co", "Co", "Co", "Co", "Co", "Co", "Co", "Co", "Co", "Co", "Co", "Co", "Co", "Co", "Co", "Co", "Co", "Co", "Co", "Co", "Co", "Co", "Co", "Co", "Co", "Co", "Co", "Co", "Co", "Co", "Co", "Co", "Co", "Co", "Co", "Co", "Co", "Co", "Co"], "cell": [[10.5414, 0.0, 0.0], [0.0, 10.5414, 0.0], [0.0, 0.0, 10.5414]], "positions": [[0.001141, 0.002503, 0.005775], [0.001141, 1.891509, 1.894782], [1.890148, 0.002503, 1.894782], [1.890148, 1.891509, 0.005775], [0.001141, 0.002503, 3.480805], [0.001141, 1.75393, 5.276475], [1.752569, 0.002503, 5.276475], [1.7768, 1.778161, 3.543133], [0.001141, 0.002503, 7.072146], [0.001141, 1.891509, 8.658169], [1.890148, 0.002503, 8.658169], [1.7768, 1.778161, 7.009817], [0.001141, 3.477532, 0.005775], [0.001141, 5.273203, 1.757202], [1.7768, 3.539861, 1.781434], [1.752569, 5.273203, 0.005775], [0.001141, 3.548231, 3.551503], [0.001141, 5.273203, 5.276475], [1.76826, 3.529839, 5.276475], [1.76826, 5.273203, 3.533112], [0.001141, 3.548231, 7.001447], [0.001141, 5.273203, 8.795748], [1.7768, 3.539861, 8.771517], [1.76826, 5.273203, 7.019839], [0.001141, 7.068874, 0.005775], [0.001141, 8.654896, 1.894782], [1.7768, 7.006545, 1.781434], [1.890148, 8.654896, 0.005775], [0.001141, 6.998175, 3.551503], [0.001141, 8.792476, 5.276475], [1.76826, 7.016566, 5.276475], [1.7768, 8.768244, 3.543133], [0.001141, 6.998175, 7.001447], [0.001141, 8.654896, 8.658169], [1.7768, 7.006545, 8.771517], [1.7768, 8.768244, 7.009817], [3.476171, 0.002503, 0.005775], [3.538499, 1.778161, 1.781434], [5.271841, 0.002503, 1.757202], [5.271841, 1.75393, 0.005775], [3.54687, 0.002503, 3.551503], [3.528478, 1.769622, 5.276475], [5.271841, 0.002503, 5.276475], [5.271841, 1.769622, 3.533112], [3.54687, 0.002503, 7.001447], [3.538499, 1.778161, 8.771517], [5.271841, 0.002503, 8.795748], [5.271841, 1.769622, 7.019839], [3.54687, 3.548231, 0.005775], [3.528478, 5.273203, 1.772894], [5.271841, 3.529839, 1.772894], [5.271841, 5.273203, 0.005775], [3.524875, 3.526236, 3.529508], [3.52099, 5.273203, 5.276475], [5.271841, 3.522352, 5.276475], [5.271841, 5.273203, 3.525624], [3.524875, 3.526236, 7.023442], [3.528478, 5.273203, 8.780056], [5.271841, 3.529839, 8.780056], [5.271841, 5.273203, 7.027326], [3.54687, 6.998175, 0.005775], [3.538499, 8.768244, 1.781434], [5.271841, 7.016566, 1.772894], [5.271841, 8.792476, 0.005775], [3.524875, 7.02017, 3.529508], [3.528478, 8.776784, 5.276475], [5.271841, 7.024054, 5.276475], [5.271841, 8.776784, 3.533112], [3.524875, 7.02017, 7.023442], [3.538499, 8.768244, 8.771517], [5.271841, 7.016566, 8.780056], [5.271841, 8.776784, 7.019839], [7.067512, 0.002503, 0.005775], [7.005184, 1.778161, 1.781434], [8.653535, 0.002503, 1.894782], [8.653535, 1.891509, 0.005775], [6.996813, 0.002503, 3.551503], [7.015205, 1.769622, 5.276475], [8.791114, 0.002503, 5.276475], [8.766883, 1.778161, 3.543133], [6.996813, 0.002503, 7.001447], [7.005184, 1.778161, 8.771517], [8.653535, 0.002503, 8.658169], [8.766883, 1.778161, 7.009817], [6.996813, 3.548231, 0.005775], [7.015205, 5.273203, 1.772894], [8.766883, 3.539861, 1.781434], [8.791114, 5.273203, 0.005775], [7.018808, 3.526236, 3.529508], [7.022692, 5.273203, 5.276475], [8.775423, 3.529839, 5.276475], [8.775423, 5.273203, 3.533112], [7.018808, 3.526236, 7.023442], [7.015205, 5.273203, 8.780056], [8.766883, 3.539861, 8.771517], [8.775423, 5.273203, 7.019839], [6.996813, 6.998175, 0.005775], [7.005184, 8.768244, 1.781434], [8.766883, 7.006545, 1.781434], [8.653535, 8.654896, 0.005775], [7.018808, 7.02017, 3.529508], [7.015205, 8.776784, 5.276475], [8.775423, 7.016566, 5.276475], [8.766883, 8.768244, 3.543133], [7.018808, 7.02017, 7.023442], [7.005184, 8.768244, 8.771517], [8.766883, 7.006545, 8.771517], [8.766883, 8.768244, 7.009817]]}, "relaxed_by_dft_angstrom": {"symbols": ["La", "Co", "Co", "Co", "Co", "Co", "Co", "Co", "Co", "Co", "Co", "Co", "Co", "Co", "Co", "Co", "Co", "Co", "Co", "Co", "Co", "Co", "Co", "Co", "Co", "Co", "Co", "Co", "Co", "Co", "Co", "Co", "Co", "Co", "Co", "Co", "Co", "Co", "Co", "Co", "Co", "Co", "Co", "Co", "Co", "Co", "Co", "Co", "Co", "Co", "Co", "Co", "Co", "Co", "Co", "Co", "Co", "Co", "Co", "Co", "Co", "Co", "Co", "Co", "Co", "Co", "Co", "Co", "Co", "Co", "Co", "Co", "Co", "Co", "Co", "Co", "Co", "Co", "Co", "Co", "Co", "Co", "Co", "Co", "Co", "Co", "Co", "Co", "Co", "Co", "Co", "Co", "Co", "Co", "Co", "Co", "Co", "Co", "Co", "Co", "Co", "Co", "Co", "Co", "Co", "Co", "Co", "Co"], "cell": [[10.5414, 0.0, 0.0], [0.0, 10.5414, 0.0], [0.0, 0.0, 10.5414]], "positions": [[0.001141, 0.002503, 0.005775], [0.001141, 1.883686, 1.886959], [1.882325, 0.002503, 1.886959], [1.882325, 1.883686, 0.005775], [0.001141, 0.002503, 3.498082], [0.001141, 1.761029, 5.276475], [1.759668, 0.002503, 5.276475], [1.776814, 1.778175, 3.539319], [0.001141, 0.002503, 7.054868], [0.001141, 1.883686, 8.665992], [1.882325, 0.002503, 8.665992], [1.776814, 1.778175, 7.013632], [0.001141, 3.49481, 0.005775], [0.001141, 5.273203, 1.764302], [1.776814, 3.536046, 1.781447], [1.759668, 5.273203, 0.005775], [0.001141, 3.550502, 3.553774], [0.001141, 5.273203, 5.276475], [1.76985, 3.529141, 5.276475], [1.76985, 5.273203, 3.532413], [0.001141, 3.550502, 6.999176], [0.001141, 5.273203, 8.788649], [1.776814, 3.536046, 8.771503], [1.76985, 5.273203, 7.020537], [0.001141, 7.051596, 0.005775], [0.001141, 8.662719, 1.886959], [1.776814, 7.010359, 1.781447], [1.882325, 8.662719, 0.005775], [0.001141, 6.995904, 3.553774], [0.001141, 8.785376, 5.276475], [1.76985, 7.017265, 5.276475], [1.776814, 8.768231, 3.539319], [0.001141, 6.995904, 6.999176], [0.001141, 8.662719, 8.665992], [1.776814, 7.010359, 8.771503], [1.776814, 8.768231, 7.013632], [3.493448, 0.002503, 0.005775], [3.534685, 1.778175, 1.781447], [5.271841, 0.002503, 1.764302], [5.271841, 1.761029, 0.005775], [3.549141, 0.002503, 3.553774], [3.527779, 1.771212, 5.276475], [5.271841, 0.002503, 5.276475], [5.271841, 1.771212, 3.532413], [3.549141, 0.002503, 6.999176], [3.534685, 1.778175, 8.771503], [5.271841, 0.002503, 8.788649], [5.271841, 1.771212, 7.020537], [3.549141, 3.550502, 0.005775], [3.527779, 5.273203, 1.774484], [5.271841, 3.529141, 1.774484], [5.271841, 5.273203, 0.005775], [3.525628, 3.52699, 3.530262], [3.523139, 5.273203, 5.276475], [5.271841, 3.5245, 5.276475], [5.271841, 5.273203, 3.527773], [3.525628, 3.52699, 7.022688], [3.527779, 5.273203, 8.778466], [5.271841, 3.529141, 8.778466], [5.271841, 5.273203, 7.025178], [3.549141, 6.995904, 0.005775], [3.534685, 8.768231, 1.781447], [5.271841, 7.017265, 1.774484], [5.271841, 8.785376, 0.005775], [3.525628, 7.019416, 3.530262], [3.527779, 8.775194, 5.276475], [5.271841, 7.021905, 5.276475], [5.271841, 8.775194, 3.532413], [3.525628, 7.019416, 7.022688], [3.534685, 8.768231, 8.771503], [5.271841, 7.017265, 8.778466], [5.271841, 8.775194, 7.020537], [7.050234, 0.002503, 0.005775], [7.008998, 1.778175, 1.781447], [8.661358, 0.002503, 1.886959], [8.661358, 1.883686, 0.005775], [6.994542, 0.002503, 3.553774], [7.015903, 1.771212, 5.276475], [8.784015, 0.002503, 5.276475], [8.766869, 1.778175, 3.539319], [6.994542, 0.002503, 6.999176], [7.008998, 1.778175, 8.771503], [8.661358, 0.002503, 8.665992], [8.766869, 1.778175, 7.013632], [6.994542, 3.550502, 0.005775], [7.015903, 5.273203, 1.774484], [8.766869, 3.536046, 1.781447], [8.784015, 5.273203, 0.005775], [7.018054, 3.52699, 3.530262], [7.020544, 5.273203, 5.276475], [8.773832, 3.529141, 5.276475], [8.773832, 5.273203, 3.532413], [7.018054, 3.52699, 7.022688], [7.015903, 5.273203, 8.778466], [8.766869, 3.536046, 8.771503], [8.773832, 5.273203, 7.020537], [6.994542, 6.995904, 0.005775], [7.008998, 8.768231, 1.781447], [8.766869, 7.010359, 1.781447], [8.661358, 8.662719, 0.005775], [7.018054, 7.019416, 3.530262], [7.015903, 8.775194, 5.276475], [8.773832, 7.017265, 5.276475], [8.766869, 8.768231, 3.539319], [7.018054, 7.019416, 7.022688], [7.008998, 8.768231, 8.771503], [8.766869, 7.010359, 8.771503], [8.766869, 8.768231, 7.013632]]}}, {"cell": "clean Σ5(210) tilt boundary", "dft_version": "0.2.0", "k_mesh": [5, 4, 2], "energy_eV": -451566.4246210194, "stress_GPa": [[1.6314, -0.0106, 0.0351], [-0.0106, 3.216, 0.0229], [0.0351, 0.0229, 0.1059]], "total_site_moment_bohr_magnetons": 171.86, "start_made_by": "relaxation in the learned potential PET-OMat", "start_angstrom": {"symbols": ["Co", "Co", "Co", "Co", "Co", "Co", "Co", "Co", "Co", "Co", "Co", "Co", "Co", "Co", "Co", "Co", "Co", "Co", "Co", "Co", "Co", "Co", "Co", "Co", "Co", "Co", "Co", "Co", "Co", "Co", "Co", "Co", "Co", "Co", "Co", "Co", "Co", "Co", "Co", "Co", "Co", "Co", "Co", "Co", "Co", "Co", "Co", "Co", "Co", "Co", "Co", "Co", "Co", "Co", "Co", "Co", "Co", "Co", "Co", "Co", "Co", "Co", "Co", "Co", "Co", "Co", "Co", "Co", "Co", "Co", "Co", "Co", "Co", "Co", "Co", "Co", "Co", "Co", "Co", "Co", "Co", "Co", "Co", "Co", "Co", "Co", "Co", "Co"], "cell": [[7.0276, 0.0, 0.0], [0.0, 7.857096, -0.0], [-1.7569, -0.78571, 17.805987]], "positions": [[1.753147, 3.133728, 14.070207], [3.510207, 4.693011, 14.590036], [1.753363, 6.259583, 15.442981], [1.753302, 3.944539, 16.295298], [3.510115, 5.486709, 17.005949], [5.267083, -0.78548, 17.817278], [1.753352, 1.585137, 0.82262], [3.510165, 3.127307, 1.533271], [3.510104, 0.812263, 2.385587], [1.75326, 2.378835, 3.238532], [3.510319, 3.938118, 3.758361], [1.752694, 5.520577, 12.975297], [1.753119, 3.137698, 11.877654], [3.509909, 4.696283, 11.354159], [3.509965, 2.325697, 10.513047], [1.753144, 3.947771, 9.649158], [1.753283, 1.571649, 8.914284], [3.510322, 3.124075, 8.17941], [1.753502, 4.74615, 7.315522], [1.753558, 2.375563, 6.474409], [3.510348, 3.934149, 5.950914], [3.510773, 1.551269, 4.853271], [3.510047, 7.062276, 14.070207], [5.267107, 0.764463, 14.590036], [3.510263, 2.331036, 15.442981], [3.510202, 0.015991, 16.295298], [5.267015, 1.558161, 17.005949], [-0.003617, 3.143068, 17.817278], [3.510252, 5.513685, 0.82262], [5.267065, 7.055855, 1.533271], [5.267004, 4.740811, 2.385587], [3.51016, 6.307383, 3.238532], [5.267219, 0.00957, 3.758361], [3.509594, 1.59203, 12.975297], [3.510019, 7.066245, 11.877654], [5.266809, 0.767735, 11.354159], [5.266865, 6.254244, 10.513047], [3.510044, 0.019223, 9.649158], [3.510183, 5.500197, 8.914284], [5.267222, 7.052623, 8.17941], [3.510402, 0.817602, 7.315522], [3.510458, 6.304111, 6.474409], [5.267248, 0.005601, 5.950914], [5.267673, 5.479817, 4.853271], [5.266947, 3.133728, 14.070207], [-0.003593, 4.693011, 14.590036], [5.267163, 6.259583, 15.442981], [5.267102, 3.944539, 16.295298], [-0.003685, 5.486709, 17.005949], [1.753283, -0.78548, 17.817278], [5.267152, 1.585137, 0.82262], [-0.003635, 3.127307, 1.533271], [-0.003696, 0.812263, 2.385587], [5.26706, 2.378835, 3.238532], [-0.003481, 3.938118, 3.758361], [5.266494, 5.520577, 12.975297], [5.266919, 3.137698, 11.877654], [-0.003891, 4.696283, 11.354159], [-0.003835, 2.325697, 10.513047], [5.266944, 3.947771, 9.649158], [5.267083, 1.571649, 8.914284], [-0.003478, 3.124075, 8.17941], [5.267302, 4.74615, 7.315522], [5.267358, 2.375563, 6.474409], [-0.003452, 3.934149, 5.950914], [-0.003027, 1.551269, 4.853271], [-0.003753, 7.062276, 14.070207], [1.753307, 0.764463, 14.590036], [-0.003537, 2.331036, 15.442981], [-0.003598, 0.015991, 16.295298], [1.753215, 1.558161, 17.005949], [3.510183, 3.143068, 17.817278], [-0.003548, 5.513685, 0.82262], [1.753265, 7.055855, 1.533271], [1.753204, 4.740811, 2.385587], [-0.00364, 6.307383, 3.238532], [1.753419, 0.00957, 3.758361], [-0.004206, 1.59203, 12.975297], [-0.003781, 7.066245, 11.877654], [1.753009, 0.767735, 11.354159], [1.753065, 6.254244, 10.513047], [-0.003756, 0.019223, 9.649158], [-0.003617, 5.500197, 8.914284], [1.753422, 7.052623, 8.17941], [-0.003398, 0.817602, 7.315522], [-0.003342, 6.304111, 6.474409], [1.753448, 0.005601, 5.950914], [1.753873, 5.479817, 4.853271]]}, "relaxed_by_dft_angstrom": {"symbols": ["Co", "Co", "Co", "Co", "Co", "Co", "Co", "Co", "Co", "Co", "Co", "Co", "Co", "Co", "Co", "Co", "Co", "Co", "Co", "Co", "Co", "Co", "Co", "Co", "Co", "Co", "Co", "Co", "Co", "Co", "Co", "Co", "Co", "Co", "Co", "Co", "Co", "Co", "Co", "Co", "Co", "Co", "Co", "Co", "Co", "Co", "Co", "Co", "Co", "Co", "Co", "Co", "Co", "Co", "Co", "Co", "Co", "Co", "Co", "Co", "Co", "Co", "Co", "Co", "Co", "Co", "Co", "Co", "Co", "Co", "Co", "Co", "Co", "Co", "Co", "Co", "Co", "Co", "Co", "Co", "Co", "Co", "Co", "Co", "Co", "Co", "Co", "Co"], "cell": [[7.0276, 0.0, 0.0], [0.0, 7.857096, 0.0], [-1.7569, -0.78571, 17.805987]], "positions": [[1.753403, 3.126752, 14.063715], [3.510309, 4.68473, 14.605615], [1.753304, 6.254845, 15.459917], [1.75337, 3.94184, 16.287407], [3.510266, 5.491234, 17.007361], [5.267083, -0.78548, 17.817278], [1.753201, 1.580612, 0.821207], [3.510097, 3.130007, 1.541161], [3.510163, 0.817001, 2.368651], [1.753158, 2.387116, 3.222953], [3.510063, 3.945094, 3.764853], [1.753025, 5.52484, 12.976732], [1.752983, 3.131037, 11.879602], [3.509924, 4.687573, 11.351225], [3.509956, 2.321942, 10.498071], [1.753191, 3.946679, 9.653115], [1.753283, 1.571649, 8.914284], [3.510276, 3.125167, 8.175454], [1.753511, 4.749904, 7.330497], [1.753543, 2.384273, 6.477343], [3.510484, 3.940809, 5.948966], [3.510442, 1.547006, 4.851836], [3.510303, 7.0553, 14.063715], [5.267209, 0.756182, 14.605615], [3.510204, 2.326297, 15.459917], [3.51027, 0.013292, 16.287407], [5.267166, 1.562686, 17.007361], [-0.003617, 3.143068, 17.817278], [3.510101, 5.50916, 0.821207], [5.266997, 7.058555, 1.541161], [5.267063, 4.745549, 2.368651], [3.510058, 6.315664, 3.222953], [5.266963, 0.016546, 3.764853], [3.509925, 1.596292, 12.976732], [3.509883, 7.059585, 11.879602], [5.266824, 0.759025, 11.351225], [5.266856, 6.25049, 10.498071], [3.510091, 0.018131, 9.653115], [3.510183, 5.500197, 8.914284], [5.267176, 7.053715, 8.175454], [3.510411, 0.821356, 7.330497], [3.510443, 6.312821, 6.477343], [5.267384, 0.012261, 5.948966], [5.267342, 5.475554, 4.851836], [5.267203, 3.126752, 14.063715], [-0.003491, 4.68473, 14.605615], [5.267104, 6.254845, 15.459917], [5.26717, 3.94184, 16.287407], [-0.003534, 5.491234, 17.007361], [1.753283, -0.78548, 17.817278], [5.267001, 1.580612, 0.821207], [-0.003703, 3.130007, 1.541161], [-0.003637, 0.817001, 2.368651], [5.266958, 2.387116, 3.222953], [-0.003737, 3.945094, 3.764853], [5.266825, 5.52484, 12.976732], [5.266783, 3.131037, 11.879602], [-0.003876, 4.687573, 11.351225], [-0.003844, 2.321942, 10.498071], [5.266991, 3.946679, 9.653115], [5.267083, 1.571649, 8.914284], [-0.003524, 3.125167, 8.175454], [5.267311, 4.749904, 7.330497], [5.267343, 2.384273, 6.477343], [-0.003316, 3.940809, 5.948966], [-0.003358, 1.547006, 4.851836], [-0.003497, 7.0553, 14.063715], [1.753409, 0.756182, 14.605615], [-0.003596, 2.326297, 15.459917], [-0.00353, 0.013292, 16.287407], [1.753366, 1.562686, 17.007361], [3.510183, 3.143068, 17.817278], [-0.003699, 5.50916, 0.821207], [1.753197, 7.058555, 1.541161], [1.753263, 4.745549, 2.368651], [-0.003742, 6.315664, 3.222953], [1.753163, 0.016546, 3.764853], [-0.003875, 1.596292, 12.976732], [-0.003917, 7.059585, 11.879602], [1.753024, 0.759025, 11.351225], [1.753056, 6.25049, 10.498071], [-0.003709, 0.018131, 9.653115], [-0.003617, 5.500197, 8.914284], [1.753376, 7.053715, 8.175454], [-0.003389, 0.821356, 7.330497], [-0.003357, 6.312821, 6.477343], [1.753584, 0.012261, 5.948966], [1.753542, 5.475554, 4.851836]]}}, {"cell": "Σ5(210) tilt boundary with one La", "site": "interstitial, 13 neighbours at 2.66–3.05 Å and the next at 3.50, -0.2 µB", "energy_from_the_grain_eV": -2.567, "dft_version": "0.2.0", "k_mesh": [5, 4, 2], "energy_eV": -457829.3888184358, "stress_GPa": [[-3.9272, -0.0034, 0.0118], [-0.0034, -1.9148, -0.0452], [0.0118, -0.0452, -7.5902]], "total_site_moment_bohr_magnetons": 169.1, "start_made_by": "relaxation in the learned potential PET-OMat", "start_angstrom": {"symbols": ["Co", "Co", "Co", "Co", "Co", "Co", "Co", "Co", "Co", "Co", "Co", "Co", "Co", "Co", "Co", "Co", "Co", "Co", "Co", "Co", "Co", "Co", "Co", "Co", "Co", "Co", "Co", "Co", "Co", "Co", "Co", "Co", "Co", "Co", "Co", "Co", "Co", "Co", "Co", "Co", "Co", "Co", "Co", "Co", "Co", "Co", "Co", "Co", "Co", "Co", "Co", "Co", "Co", "Co", "Co", "Co", "Co", "Co", "Co", "Co", "Co", "Co", "Co", "Co", "Co", "Co", "Co", "Co", "Co", "Co", "Co", "Co", "Co", "Co", "Co", "Co", "Co", "Co", "Co", "Co", "Co", "Co", "Co", "Co", "Co", "Co", "Co", "Co", "La"], "cell": [[7.0276, 0.0, 0.0], [0.0, 7.857096, 0.0], [-1.7569, -0.78571, 17.805987]], "positions": [[1.738089, 3.119431, 14.045329], [3.4982, 4.683021, 14.529216], [1.744615, 6.260656, 15.415684], [1.741635, 3.965177, 16.188117], [3.49898, 5.526152, 16.906527], [5.253753, -0.711663, 17.677901], [1.74073, 1.648783, 0.685838], [3.496855, 3.222113, 1.562659], [3.497122, 0.89183, 2.159758], [1.636623, 2.451734, 2.925668], [3.497585, 4.406512, 3.712493], [1.732142, 5.535082, 13.008508], [1.741058, 3.126733, 11.906268], [3.49801, 4.67945, 11.512873], [3.501785, 2.352138, 10.551522], [1.751557, 3.989627, 9.750666], [1.744885, 1.619671, 9.070123], [3.498491, 3.204003, 8.162068], [1.694565, 4.803344, 7.468213], [1.642756, 2.434259, 6.796518], [3.49786, 4.398569, 6.014182], [3.496566, -1.122225, 4.886159], [3.492358, 7.05692, 14.065806], [5.251088, 0.754545, 14.545999], [3.490227, 2.337023, 15.414977], [3.485696, 0.050207, 16.220785], [5.252663, 1.610571, 16.910266], [-0.006037, 3.198122, 17.725821], [3.496136, 5.510957, 0.623531], [5.300737, 7.149213, 1.389007], [5.296662, 4.811831, 2.235836], [3.497614, 6.491399, 2.693195], [5.374309, 0.009828, 3.718923], [3.495585, 1.613679, 12.991581], [3.497759, 7.059037, 11.925024], [5.246699, 0.766938, 11.462565], [5.260008, 6.263652, 10.609082], [3.498535, 0.043285, 9.755088], [3.49874, 5.472015, 9.150772], [5.315445, 7.130841, 8.340044], [3.497829, 0.884395, 7.533678], [3.498971, 6.464863, 7.066195], [5.382778, -0.002593, 6.011325], [5.554101, 5.55538, 4.857839], [5.256293, 3.116958, 14.067385], [-0.017737, 4.681419, 14.542743], [5.249522, 6.260634, 15.406329], [5.25254, 3.968873, 16.220722], [-0.018719, 5.527671, 16.905066], [1.740313, -0.744372, 17.722794], [5.253004, 1.64798, 0.684048], [-0.017039, 3.226428, 1.397647], [-0.016687, 0.870872, 2.204799], [5.356872, 2.450779, 2.92482], [-0.017559, 3.938108, 3.734956], [5.262959, 5.538472, 13.007724], [5.254242, 3.130193, 11.923428], [-0.017204, 4.687592, 11.461922], [-0.020862, 2.346962, 10.59372], [5.244468, 3.986956, 9.756345], [5.251218, 1.618879, 9.065974], [-0.01614, 3.209463, 8.326083], [5.301934, 4.801561, 7.469617], [5.35409, 2.435819, 6.793217], [-0.013335, 3.923023, 5.98449], [-0.016984, 1.609107, 4.861096], [-0.011823, 7.05505, 14.082345], [1.743242, 0.765803, 14.566086], [-0.009813, 2.335295, 15.41768], [-0.005285, 0.05314, 16.225487], [1.740966, 1.618339, 16.961043], [3.486002, 3.197761, 17.726318], [-0.016488, 5.575464, 0.669087], [1.692747, 7.149666, 1.389978], [1.697427, 4.812243, 2.236209], [-0.017188, 6.343249, 2.985269], [1.619734, 0.010702, 3.718749], [-0.014262, 1.600867, 13.004214], [-0.015986, 7.059861, 11.945279], [1.747809, 0.764905, 11.460114], [1.735456, 6.263218, 10.609521], [-0.015979, 0.086839, 9.812788], [-0.01651, 5.543142, 9.090567], [1.681087, 7.130879, 8.34065], [-0.015996, 0.86608, 7.508414], [-0.015994, 6.322841, 6.730568], [1.612742, -0.002544, 6.012028], [1.437952, 5.556149, 4.855515], [3.49737, 1.948254, 4.859604]]}, "relaxed_by_dft_angstrom": {"symbols": ["Co", "Co", "Co", "Co", "Co", "Co", "Co", "Co", "Co", "Co", "Co", "Co", "Co", "Co", "Co", "Co", "Co", "Co", "Co", "Co", "Co", "Co", "Co", "Co", "Co", "Co", "Co", "Co", "Co", "Co", "Co", "Co", "Co", "Co", "Co", "Co", "Co", "Co", "Co", "Co", "Co", "Co", "Co", "Co", "Co", "Co", "Co", "Co", "Co", "Co", "Co", "Co", "Co", "Co", "Co", "Co", "Co", "Co", "Co", "Co", "Co", "Co", "Co", "Co", "Co", "Co", "Co", "Co", "Co", "Co", "Co", "Co", "Co", "Co", "Co", "Co", "Co", "Co", "Co", "Co", "Co", "Co", "Co", "Co", "Co", "Co", "Co", "Co", "La"], "cell": [[7.0276, 0.0, 0.0], [0.0, 7.857096, 0.0], [-1.7569, -0.78571, 17.805987]], "positions": [[1.735069, 3.111063, 14.051864], [3.496316, 4.667877, 14.52154], [1.747044, 6.252384, 15.407342], [1.742522, 3.964402, 16.198948], [3.497337, 5.521033, 16.912454], [5.253017, -0.723585, 17.675556], [1.741155, 1.64651, 0.684292], [3.497286, 3.22238, 1.53685], [3.497234, 0.901163, 2.191869], [1.621679, 2.443089, 2.917102], [3.497728, 4.441917, 3.683485], [1.731083, 5.528272, 13.006456], [1.747386, 3.117459, 11.909018], [3.498585, 4.665652, 11.506771], [3.49994, 2.341797, 10.550407], [1.751758, 3.983164, 9.753867], [1.740098, 1.611159, 9.06938], [3.498034, 3.206072, 8.175971], [1.687228, 4.798187, 7.46751], [1.612062, 2.4275, 6.814102], [3.498889, 4.459895, 6.040718], [3.497389, -0.986968, 4.920357], [3.492383, 7.045899, 14.056887], [5.252909, 0.741069, 14.529756], [3.491286, 2.32659, 15.401781], [3.488555, 0.041398, 16.216223], [5.252151, 1.598657, 16.908308], [-0.002248, 3.197542, 17.719449], [3.496768, 5.523449, 0.649364], [5.298483, 7.147423, 1.401071], [5.298711, 4.811125, 2.239027], [3.496586, 6.50429, 2.753451], [5.391138, 0.036734, 3.714866], [3.494324, 1.604605, 12.991396], [3.498817, 7.041983, 11.910386], [5.243406, 0.749534, 11.460177], [5.264838, 6.254282, 10.609525], [3.497589, 0.033432, 9.735957], [3.497801, 5.469533, 9.1547], [5.328419, 7.121701, 8.33314], [3.496776, 0.897838, 7.497837], [3.498606, 6.4803, 7.074226], [5.406626, 0.027936, 6.013051], [5.514027, 5.54296, 4.846746], [5.259613, 3.110293, 14.070492], [-0.015613, 4.667727, 14.538298], [5.247532, 6.248532, 15.395953], [5.252377, 3.966476, 16.228], [-0.016298, 5.523714, 16.910349], [1.741743, -0.74462, 17.72144], [5.253815, 1.643454, 0.681769], [-0.016242, 3.235268, 1.373116], [-0.01637, 0.864638, 2.195097], [5.372714, 2.44279, 2.915167], [-0.017252, 3.947112, 3.717095], [5.26308, 5.52848, 13.006355], [5.247027, 3.117233, 11.922974], [-0.017809, 4.673169, 11.466113], [-0.01944, 2.337129, 10.604823], [5.243233, 3.980474, 9.75965], [5.254785, 1.610519, 9.066547], [-0.016857, 3.216462, 8.355158], [5.308065, 4.797204, 7.471743], [5.383315, 2.426735, 6.812702], [-0.016935, 3.934873, 5.988625], [-0.016053, 1.616448, 4.846686], [-0.011578, 7.041609, 14.08546], [1.741553, 0.748438, 14.545675], [-0.010315, 2.324473, 15.411392], [-0.00732, 0.043681, 16.226078], [1.742689, 1.610746, 16.951447], [3.483352, 3.196065, 17.719521], [-0.015913, 5.585895, 0.684335], [1.696063, 7.148439, 1.400195], [1.695563, 4.811353, 2.240037], [-0.016582, 6.331435, 3.018999], [1.603517, 0.036528, 3.71463], [-0.013911, 1.595721, 13.003469], [-0.018402, 7.050782, 11.946783], [1.75092, 0.74678, 11.459331], [1.729525, 6.253573, 10.612649], [-0.016357, 0.077061, 9.818692], [-0.016337, 5.545113, 9.078273], [1.667157, 7.120384, 8.33372], [-0.015565, 0.858766, 7.518045], [-0.016673, 6.305481, 6.690723], [1.588512, 0.027295, 6.013235], [1.481476, 5.54257, 4.846545], [3.497567, 2.062086, 4.865496]]}}, {"cell": "Σ5(210) tilt boundary with one La", "site": "in place of one Co, 0.4 Å from site 2, 18 neighbours at 2.65–3.56 Å and the next at 3.86, -0.2 µB", "energy_from_the_grain_eV": -2.43, "dft_version": "0.2.0", "k_mesh": [5, 4, 2], "energy_eV": -452698.2434742731, "stress_GPa": [[-1.8788, -0.0094, 0.0185], [-0.0094, -0.4839, -0.3237], [0.0185, -0.3237, -3.7709]], "total_site_moment_bohr_magnetons": 167.88, "start_made_by": "relaxation in the learned potential PET-OMat", "start_angstrom": {"symbols": ["Co", "Co", "Co", "Co", "Co", "Co", "Co", "Co", "Co", "Co", "Co", "Co", "Co", "Co", "Co", "Co", "Co", "Co", "Co", "Co", "Co", "Co", "Co", "Co", "Co", "Co", "Co", "Co", "Co", "Co", "Co", "Co", "Co", "Co", "Co", "Co", "Co", "Co", "Co", "Co", "Co", "Co", "Co", "Co", "Co", "Co", "Co", "Co", "Co", "Co", "Co", "Co", "Co", "Co", "Co", "Co", "Co", "La", "Co", "Co", "Co", "Co", "Co", "Co", "Co", "Co", "Co", "Co", "Co", "Co", "Co", "Co", "Co", "Co", "Co", "Co", "Co", "Co", "Co", "Co", "Co", "Co", "Co", "Co", "Co", "Co", "Co", "Co"], "cell": [[7.0276, 0.0, 0.0], [0.0, 7.857096, 0.0], [-1.7569, -0.78571, 17.805987]], "positions": [[1.768085, 3.155015, 14.097046], [3.509293, 4.665191, 14.824647], [1.749775, 6.280502, 15.557819], [1.745453, 3.937589, 16.355113], [3.508376, 5.508438, 17.090244], [5.269123, -0.767359, 17.870956], [1.75203, 1.594964, 0.846162], [3.508875, 3.143781, 1.550813], [3.507658, 0.849948, 2.388074], [1.752006, 2.419056, 3.241639], [3.508697, 3.982612, 3.732788], [2.058782, 5.61447, 13.14085], [2.068958, 2.994401, 11.908678], [3.511424, 4.74176, 11.188288], [3.510376, 2.255917, 10.260251], [1.802896, 3.895785, 9.580062], [1.727558, 1.533859, 8.83843], [3.511074, 3.103338, 8.079161], [1.761168, 4.729822, 7.272718], [1.748104, 2.374433, 6.430623], [3.511232, 3.927604, 5.889747], [3.509077, 1.559163, 4.836368], [3.510342, 7.149037, 14.170882], [5.333903, 0.767073, 14.645646], [3.509453, 2.303513, 15.49971], [3.50954, 0.026059, 16.366611], [5.276044, 1.566477, 17.03961], [-0.005337, 3.149289, 17.856339], [3.510732, 5.526336, 0.866118], [5.265202, 7.083102, 1.578871], [5.273669, 4.774006, 2.375715], [3.509753, 6.349667, 3.262326], [5.267979, 0.055826, 3.757236], [3.511488, 1.460138, 13.047722], [3.511529, 7.085509, 11.886006], [5.210497, 0.7535, 11.264332], [5.221177, 6.311712, 10.396075], [3.510466, -0.036364, 9.585143], [3.510823, 5.476671, 8.816518], [5.266655, 7.01842, 8.099728], [3.511357, 0.799629, 7.28347], [3.510492, 6.302745, 6.391528], [5.268288, 0.011502, 5.915657], [5.27659, 5.477111, 4.828093], [5.251328, 3.154032, 14.096865], [-0.003905, 4.713029, 14.789823], [5.269362, 6.27963, 15.559416], [5.273856, 3.937362, 16.352513], [-0.002844, 5.508463, 17.086028], [1.749844, -0.766933, 17.871776], [5.266876, 1.603707, 0.863778], [-0.003729, 3.14902, 1.559953], [-0.002088, 0.850149, 2.385544], [5.266936, 2.421641, 3.249287], [-0.003195, 3.972824, 3.763788], [4.961248, 5.612491, 13.142021], [4.952471, 2.993622, 11.908147], [-0.003965, 4.605799, 11.797277], [-0.002964, 2.171877, 10.474308], [5.218756, 3.896083, 9.579624], [5.293725, 1.533981, 8.838787], [-0.002969, 3.114042, 8.185228], [5.260661, 4.729817, 7.272412], [5.272752, 2.373653, 6.428712], [-0.00265, 3.917283, 5.936524], [-0.001873, 1.556346, 4.833513], [-0.005115, 6.983135, 14.065501], [1.684141, 0.766305, 14.641827], [-0.004188, 2.351482, 15.49231], [-0.004372, 0.013195, 16.312205], [1.743076, 1.564976, 17.035991], [3.510278, 3.144947, 17.847521], [-0.005683, 5.528673, 0.858856], [1.753705, 7.078637, 1.579355], [1.745581, 4.775217, 2.378583], [-0.004452, 6.347268, 3.247758], [1.751499, 0.053189, 3.759756], [-0.004476, 1.656429, 12.995309], [-0.002132, 7.353505, 11.89993], [1.810918, 0.753339, 11.26586], [1.800175, 6.311069, 10.397069], [-0.00282, -0.057378, 9.575072], [-0.002904, 5.486059, 8.786904], [1.754738, 7.018065, 8.100201], [-0.003526, 0.80451, 7.279909], [-0.003348, 6.30331, 6.421843], [1.754133, 0.012456, 5.917584], [1.744321, 5.477909, 4.829678]]}, "relaxed_by_dft_angstrom": {"symbols": ["Co", "Co", "Co", "Co", "Co", "Co", "Co", "Co", "Co", "Co", "Co", "Co", "Co", "Co", "Co", "Co", "Co", "Co", "Co", "Co", "Co", "Co", "Co", "Co", "Co", "Co", "Co", "Co", "Co", "Co", "Co", "Co", "Co", "Co", "Co", "Co", "Co", "Co", "Co", "Co", "Co", "Co", "Co", "Co", "Co", "Co", "Co", "Co", "Co", "Co", "Co", "Co", "Co", "Co", "Co", "Co", "Co", "La", "Co", "Co", "Co", "Co", "Co", "Co", "Co", "Co", "Co", "Co", "Co", "Co", "Co", "Co", "Co", "Co", "Co", "Co", "Co", "Co", "Co", "Co", "Co", "Co", "Co", "Co", "Co", "Co", "Co", "Co"], "cell": [[7.0276, 0.0, 0.0], [0.0, 7.857096, 0.0], [-1.7569, -0.78571, 17.805987]], "positions": [[1.762298, 3.184686, 14.102629], [3.509669, 4.677364, 14.810621], [1.752064, 6.281635, 15.537028], [1.750537, 3.938456, 16.361601], [3.509376, 5.508052, 17.084033], [5.270683, -0.768276, 17.869183], [1.752306, 1.596971, 0.851051], [3.509328, 3.143478, 1.550095], [3.506416, 0.847883, 2.391265], [1.752924, 2.417979, 3.249076], [3.509384, 3.974641, 3.733432], [2.069947, 5.616053, 13.1446], [2.085615, 2.979967, 11.915584], [3.510245, 4.739346, 11.214927], [3.510328, 2.262087, 10.267089], [1.797167, 3.876884, 9.577278], [1.732482, 1.514012, 8.840607], [3.51052, 3.095967, 8.06787], [1.761331, 4.72953, 7.269609], [1.745877, 2.373249, 6.432091], [3.510207, 3.93263, 5.890099], [3.508252, 1.551628, 4.829892], [3.510873, 7.172677, 14.173272], [5.337638, 0.787836, 14.642337], [3.510126, 2.313874, 15.496921], [3.510435, 0.032743, 16.370693], [5.274703, 1.568054, 17.043991], [-0.00468, 3.155451, 17.860481], [3.510097, 5.530499, 0.866243], [5.265845, 7.081477, 1.574202], [5.272033, 4.773929, 2.384735], [3.510033, 6.34991, 3.26532], [5.269377, 0.051484, 3.755926], [3.51097, 1.462015, 13.064211], [3.511039, 7.094623, 11.882633], [5.189189, 0.754828, 11.248208], [5.212278, 6.299801, 10.392893], [3.510303, -0.046045, 9.562703], [3.510242, 5.455849, 8.8238], [5.258119, 7.009855, 8.091583], [3.511125, 0.798414, 7.27872], [3.510336, 6.302718, 6.398461], [5.270817, 0.00889, 5.914723], [5.277712, 5.473883, 4.828141], [5.257815, 3.1845, 14.102367], [-0.003575, 4.715061, 14.776437], [5.267995, 6.281265, 15.537502], [5.269353, 3.938577, 16.360316], [-0.003184, 5.508448, 17.077946], [1.749405, -0.76838, 17.868885], [5.26768, 1.601762, 0.868184], [-0.003303, 3.14736, 1.560189], [-0.000461, 0.848773, 2.391666], [5.266873, 2.419826, 3.252456], [-0.003493, 3.969983, 3.760961], [4.949674, 5.613283, 13.144752], [4.935114, 2.980615, 11.915198], [-0.003175, 4.613499, 11.783791], [-0.003443, 2.145378, 10.482851], [5.223428, 3.877004, 9.577236], [5.288085, 1.514367, 8.840698], [-0.00341, 3.103558, 8.176536], [5.259282, 4.729286, 7.269641], [5.274947, 2.372619, 6.429473], [-0.003446, 3.922612, 5.936445], [-0.001748, 1.559355, 4.834549], [-0.004414, 6.991156, 14.066629], [1.682511, 0.787167, 14.639168], [-0.003869, 2.359565, 15.501611], [-0.003948, 0.018981, 16.322045], [1.745365, 1.5662, 17.039754], [3.51077, 3.14629, 17.851653], [-0.004101, 5.532628, 0.861382], [1.75401, 7.079193, 1.574707], [1.747815, 4.775577, 2.389179], [-0.004028, 6.34795, 3.253722], [1.750331, 0.047467, 3.759015], [-0.004453, 1.674856, 13.007299], [-0.003823, 7.402145, 11.906888], [1.831548, 0.754045, 11.248657], [1.8084, 6.299975, 10.393512], [-0.003842, -0.079771, 9.569311], [-0.003607, 5.477931, 8.792652], [1.762252, 7.009974, 8.092259], [-0.004133, 0.80084, 7.285148], [-0.003461, 6.301375, 6.418418], [1.749954, 0.010643, 5.917128], [1.742587, 5.475539, 4.830079]]}}, {"cell": "Σ5(210) tilt boundary with one La", "site": "in place of one Co, 0.2 Å from site 3, 12 neighbours at 2.69–2.85 Å and the next at 3.52, -0.2 µB", "energy_from_the_grain_eV": -2.418, "dft_version": "0.2.0", "k_mesh": [5, 4, 2], "energy_eV": -452698.1753740171, "stress_GPa": [[-1.7112, 0.0017, 0.0152], [0.0017, -0.0367, -0.0384], [0.0152, -0.0384, -4.3237]], "total_site_moment_bohr_magnetons": 167.62, "start_made_by": "relaxation in the learned potential PET-OMat", "start_angstrom": {"symbols": ["Co", "Co", "Co", "Co", "Co", "Co", "Co", "Co", "Co", "Co", "Co", "Co", "Co", "Co", "Co", "Co", "Co", "Co", "Co", "Co", "Co", "Co", "Co", "Co", "Co", "Co", "Co", "Co", "Co", "Co", "Co", "Co", "Co", "Co", "Co", "Co", "Co", "Co", "Co", "Co", "Co", "Co", "Co", "Co", "Co", "Co", "Co", "Co", "Co", "Co", "Co", "Co", "Co", "Co", "Co", "Co", "Co", "Co", "Co", "Co", "Co", "Co", "Co", "Co", "Co", "Co", "Co", "Co", "Co", "Co", "Co", "Co", "Co", "Co", "Co", "Co", "Co", "La", "Co", "Co", "Co", "Co", "Co", "Co", "Co", "Co", "Co", "Co"], "cell": [[7.0276, 0.0, 0.0], [0.0, 7.857096, 0.0], [-1.7569, -0.78571, 17.805987]], "positions": [[1.928353, 3.19265, 14.103147], [3.510112, 4.747886, 14.787256], [1.762102, 6.231304, 15.515534], [1.747762, 3.931756, 16.370973], [3.510463, 5.477552, 17.103295], [5.291144, -0.796321, 17.862423], [1.753157, 1.576605, 0.863776], [3.510003, 3.140572, 1.606334], [3.507672, 0.835168, 2.392152], [1.752904, 2.410036, 3.257629], [3.509728, 3.978505, 3.779495], [1.826717, 5.490074, 12.981623], [1.927061, 3.200509, 11.853095], [3.509202, 4.755154, 11.175911], [3.510057, 2.329434, 10.347465], [1.748532, 3.941695, 9.584832], [1.746884, 1.588783, 8.796417], [3.51059, 3.136698, 8.097093], [1.743343, 4.769553, 7.295732], [1.75366, 2.415231, 6.391194], [3.509723, 3.988861, 5.933103], [3.506818, 1.561387, 4.834826], [3.511119, 7.065803, 14.077574], [5.1501, 0.743336, 14.87123], [3.510136, 2.331104, 15.628181], [3.510255, -0.035902, 16.398501], [5.275088, 1.564372, 17.124517], [-0.003096, 3.153172, 17.911606], [3.505918, 5.51836, 0.877068], [5.266893, 7.075905, 1.576649], [5.26455, 4.777142, 2.411735], [3.510838, 6.34612, 3.263363], [5.266384, 0.046414, 3.770252], [3.509674, 1.540656, 12.977457], [3.510447, 7.078446, 11.871563], [5.155805, 0.752507, 11.084007], [5.258412, 6.231267, 10.455971], [3.509215, -0.021738, 9.547838], [3.51017, 5.501289, 8.823775], [5.299294, 7.051257, 8.143143], [3.510051, 0.838229, 7.270531], [3.510354, 6.345344, 6.447385], [5.273196, 0.029162, 5.937221], [5.267985, 5.506564, 4.852981], [5.092652, 3.194039, 14.103584], [-0.003299, 4.551101, 14.571616], [5.258725, 6.230943, 15.515448], [5.27268, 3.931206, 16.371466], [-0.003839, 5.482645, 17.029822], [1.728804, -0.796326, 17.861972], [5.266798, 1.581689, 0.888086], [-0.003671, 3.139164, 1.602571], [-0.00101, 0.835325, 2.393462], [5.267226, 2.414852, 3.273359], [-0.002926, 3.981222, 3.767987], [5.192645, 5.491302, 12.981274], [5.092299, 3.201366, 11.852916], [-0.004232, 4.55751, 11.402525], [-0.003947, 2.384678, 10.313745], [5.271379, 3.941737, 9.584958], [5.272936, 1.58922, 8.795031], [-0.004231, 3.143881, 8.089368], [5.277051, 4.768983, 7.295049], [5.265825, 2.415059, 6.385139], [-0.00257, 3.976988, 5.917271], [0.000306, 1.559962, 4.839671], [-0.003128, 6.834705, 14.112439], [1.870818, 0.743329, 14.87034], [-0.003202, 2.384219, 15.66171], [-0.003052, 0.022024, 16.260577], [1.746206, 1.564811, 17.125554], [3.509852, 3.147782, 17.908575], [0.000423, 5.517469, 0.878568], [1.753261, 7.059573, 1.572263], [1.755902, 4.77366, 2.418949], [-0.004739, 6.347574, 3.263391], [1.753958, 0.041125, 3.76935], [-0.005609, 1.493165, 12.983242], [-0.002822, 6.844717, 11.838382], [1.863567, 0.753794, 11.086702], [1.762039, 6.232366, 10.454865], [-0.003634, 0.036814, 9.684199], [-0.00391, 5.496623, 8.911925], [1.720738, 7.051347, 8.142455], [-0.003725, 0.836658, 7.292753], [-0.004354, 6.328187, 6.457189], [1.74779, 0.028785, 5.937109], [1.753099, 5.508274, 4.855516]]}, "relaxed_by_dft_angstrom": {"symbols": ["Co", "Co", "Co", "Co", "Co", "Co", "Co", "Co", "Co", "Co", "Co", "Co", "Co", "Co", "Co", "Co", "Co", "Co", "Co", "Co", "Co", "Co", "Co", "Co", "Co", "Co", "Co", "Co", "Co", "Co", "Co", "Co", "Co", "Co", "Co", "Co", "Co", "Co", "Co", "Co", "Co", "Co", "Co", "Co", "Co", "Co", "Co", "Co", "Co", "Co", "Co", "Co", "Co", "Co", "Co", "Co", "Co", "Co", "Co", "Co", "Co", "Co", "Co", "Co", "Co", "Co", "Co", "Co", "Co", "Co", "Co", "Co", "Co", "Co", "Co", "Co", "Co", "La", "Co", "Co", "Co", "Co", "Co", "Co", "Co", "Co", "Co", "Co"], "cell": [[7.0276, 0.0, 0.0], [0.0, 7.857096, 0.0], [-1.7569, -0.78571, 17.805987]], "positions": [[1.926, 3.177845, 14.104627], [3.510517, 4.756273, 14.760044], [1.763003, 6.228731, 15.515649], [1.746146, 3.92418, 16.363552], [3.5103, 5.460977, 17.087895], [5.285941, -0.799211, 17.873668], [1.752499, 1.582435, 0.872953], [3.508174, 3.146093, 1.603823], [3.506204, 0.839595, 2.402749], [1.753152, 2.419003, 3.273357], [3.510622, 3.979815, 3.776245], [1.827434, 5.497097, 12.982607], [1.927155, 3.184851, 11.852793], [3.510349, 4.767827, 11.204285], [3.509954, 2.341355, 10.339515], [1.745918, 3.934871, 9.590743], [1.752316, 1.592975, 8.782237], [3.510475, 3.141382, 8.087066], [1.747117, 4.772051, 7.297455], [1.753758, 2.428167, 6.382207], [3.509865, 3.993676, 5.927834], [3.507096, 1.562007, 4.833095], [3.51025, 7.081977, 14.087068], [5.156282, 0.743863, 14.890529], [3.509987, 2.339437, 15.626936], [3.510238, -0.042089, 16.422912], [5.268996, 1.563756, 17.131306], [-0.003438, 3.152616, 17.915963], [3.505173, 5.518735, 0.876015], [5.267116, 7.073205, 1.57359], [5.266973, 4.784057, 2.420693], [3.509612, 6.349438, 3.273102], [5.265134, 0.046405, 3.767583], [3.509345, 1.557128, 12.983986], [3.509858, 7.102032, 11.868555], [5.155777, 0.759201, 11.04599], [5.254721, 6.229601, 10.458426], [3.510002, -0.027963, 9.517117], [3.510171, 5.4838, 8.842398], [5.291204, 7.04835, 8.136088], [3.51136, 0.845716, 7.257447], [3.510126, 6.34545, 6.446146], [5.273597, 0.036481, 5.936282], [5.268423, 5.508273, 4.855895], [5.094557, 3.177482, 14.105131], [-0.003606, 4.550275, 14.583673], [5.257563, 6.228904, 15.517065], [5.274361, 3.92397, 16.364069], [-0.003492, 5.483595, 17.035421], [1.734433, -0.799446, 17.872768], [5.267666, 1.590364, 0.895682], [-0.00162, 3.146081, 1.603289], [-5e-05, 0.839619, 2.407787], [5.266873, 2.419992, 3.283779], [-0.004482, 3.977922, 3.774091], [5.192535, 5.497749, 12.983181], [5.092847, 3.184683, 11.853551], [-0.004034, 4.557006, 11.38838], [-0.00355, 2.373847, 10.32595], [5.274127, 3.934517, 9.591372], [5.268185, 1.593127, 8.78249], [-0.003927, 3.145441, 8.087154], [5.273461, 4.771273, 7.297492], [5.266943, 2.426693, 6.378571], [-0.003242, 3.987718, 5.923823], [-0.000529, 1.561447, 4.838349], [-0.003755, 6.829654, 14.126045], [1.863883, 0.743964, 14.890693], [-0.003238, 2.366744, 15.637965], [-0.003882, 0.007458, 16.299505], [1.751076, 1.563521, 17.131852], [3.509916, 3.151754, 17.915867], [0.001193, 5.518647, 0.876736], [1.753121, 7.060888, 1.575895], [1.753033, 4.778419, 2.426102], [-0.003515, 6.350523, 3.273638], [1.754775, 0.042083, 3.770859], [-0.00369, 1.416219, 12.974223], [-0.003765, 6.840002, 11.821594], [1.864159, 0.758808, 11.045923], [1.765436, 6.229016, 10.45898], [-0.003654, 0.02783, 9.647375], [-0.003636, 5.498578, 8.906551], [1.72893, 7.048152, 8.137223], [-0.004443, 0.844201, 7.278047], [-0.003193, 6.337448, 6.446065], [1.747082, 0.038243, 5.939177], [1.752097, 5.509578, 4.856417]]}}, {"cell": "clean Σ5(310) tilt boundary", "dft_version": "0.2.0", "k_mesh": [5, 4, 2], "energy_eV": -492618.604804432, "stress_GPa": [[0.0488, 0.0481, -0.0132], [0.0481, 1.1617, 0.0395], [-0.0132, 0.0395, 0.5342]], "total_site_moment_bohr_magnetons": 187.54, "start_made_by": "relaxation in the learned potential PET-OMat", "start_angstrom": {"symbols": ["Co", "Co", "Co", "Co", "Co", "Co", "Co", "Co", "Co", "Co", "Co", "Co", "Co", "Co", "Co", "Co", "Co", "Co", "Co", "Co", "Co", "Co", "Co", "Co", "Co", "Co", "Co", "Co", "Co", "Co", "Co", "Co", "Co", "Co", "Co", "Co", "Co", "Co", "Co", "Co", "Co", "Co", "Co", "Co", "Co", "Co", "Co", "Co", "Co", "Co", "Co", "Co", "Co", "Co", "Co", "Co", "Co", "Co", "Co", "Co", "Co", "Co", "Co", "Co", "Co", "Co", "Co", "Co", "Co", "Co", "Co", "Co", "Co", "Co", "Co", "Co", "Co", "Co", "Co", "Co", "Co", "Co", "Co", "Co", "Co", "Co", "Co", "Co", "Co", "Co", "Co", "Co", "Co", "Co", "Co", "Co"], "cell": [[3.5138, 5.555806, 0.0], [-7.0276, 5.555806, 0.0], [0.0, 1.111161, 18.178242]], "positions": [[-2.636704, 10.810594, 14.196378], [-0.879789, 6.961, 14.578898], [-2.636742, 8.63243, 15.111154], [-4.393464, 4.709042, 15.663759], [-6.150515, 6.427801, 16.287619], [-0.879741, 8.071929, 16.793511], [-2.636578, 9.732866, 17.362056], [-4.393451, 5.840292, 17.896879], [-2.637217, 6.413641, 0.308053], [-0.88029, 8.076872, 0.842876], [-2.637127, 9.737809, 1.411421], [-0.880153, 5.826131, 1.917313], [-2.637203, 7.544891, 2.541173], [-0.880126, 9.177308, 3.093778], [-6.150879, 5.292933, 3.626034], [-0.880163, 6.999144, 4.008554], [-2.636998, 7.456499, 13.091003], [-0.879883, 9.191153, 13.092301], [-2.636728, 10.813626, 11.986656], [-0.880039, 6.962441, 11.600728], [-2.63668, 8.631593, 11.071899], [-4.393859, 4.705992, 10.527777], [-2.637061, 6.431985, 9.886999], [-0.880114, 8.075699, 9.394376], [-2.636754, 9.734039, 8.810556], [-4.393606, 5.821948, 8.317933], [-2.636809, 7.547941, 7.677155], [-0.880188, 9.178145, 7.133033], [-6.150629, 5.291491, 6.604204], [-0.88014, 6.996112, 6.218275], [-2.636985, 8.618585, 5.112631], [-4.39367, 4.797433, 5.113929], [0.877096, 5.254789, 14.196378], [-4.393589, 6.961, 14.578898], [0.877058, 3.076624, 15.111154], [-4.393464, 10.264847, 15.663759], [0.877085, 6.427801, 16.287619], [-4.393541, 8.071929, 16.793511], [0.877222, 4.177061, 17.362056], [2.634149, 5.840292, 17.896879], [-6.151017, 6.413641, 0.308053], [-4.39409, 8.076872, 0.842876], [0.876673, 4.182003, 1.411421], [-4.393953, 5.826131, 1.917313], [0.876597, 1.989085, 2.541173], [-4.393926, 9.177308, 3.093778], [0.876721, 5.292933, 3.626034], [-4.393963, 6.999144, 4.008554], [-6.150798, 7.456499, 13.091003], [-4.393683, 9.191153, 13.092301], [0.877072, 5.257821, 11.986656], [-4.393839, 6.962441, 11.600728], [0.87712, 3.075787, 11.071899], [-4.393859, 10.261798, 10.527777], [-6.150861, 6.431985, 9.886999], [-4.393914, 8.075699, 9.394376], [0.877046, 4.178233, 8.810556], [2.633994, 5.821948, 8.317933], [0.876991, 1.992135, 7.677155], [-4.393988, 9.178145, 7.133033], [0.876971, 5.291491, 6.604204], [-4.39394, 6.996112, 6.218275], [0.876815, 3.062779, 5.112631], [2.63393, 4.797433, 5.113929], [-2.636704, 5.254789, 14.196378], [2.634011, 6.961, 14.578898], [-2.636742, 3.076624, 15.111154], [-0.879664, 4.709042, 15.663759], [-2.636715, 6.427801, 16.287619], [-0.879741, 2.516124, 16.793511], [-2.636578, 4.177061, 17.362056], [-0.879651, 5.840292, 17.896879], [0.876583, 6.413641, 0.308053], [-0.88029, 2.521066, 0.842876], [-2.637127, 4.182003, 1.411421], [2.633647, 5.826131, 1.917313], [0.876597, 7.544891, 2.541173], [-0.880126, 3.621503, 3.093778], [-2.637079, 5.292933, 3.626034], [-0.880163, 1.443338, 4.008554], [0.876802, 7.456499, 13.091003], [-0.879883, 3.635347, 13.092301], [-2.636728, 5.257821, 11.986656], [2.633761, 6.962441, 11.600728], [-2.63668, 3.075787, 11.071899], [-0.880059, 4.705992, 10.527777], [0.876739, 6.431985, 9.886999], [-0.880114, 2.519893, 9.394376], [-2.636754, 4.178233, 8.810556], [-0.879806, 5.821948, 8.317933], [0.876991, 7.547941, 7.677155], [-0.880188, 3.62234, 7.133033], [-2.636829, 5.291491, 6.604204], [-0.88014, 1.440306, 6.218275], [-2.636985, 3.062779, 5.112631], [-0.87987, 4.797433, 5.113929]]}, "relaxed_by_dft_angstrom": {"symbols": ["Co", "Co", "Co", "Co", "Co", "Co", "Co", "Co", "Co", "Co", "Co", "Co", "Co", "Co", "Co", "Co", "Co", "Co", "Co", "Co", "Co", "Co", "Co", "Co", "Co", "Co", "Co", "Co", "Co", "Co", "Co", "Co", "Co", "Co", "Co", "Co", "Co", "Co", "Co", "Co", "Co", "Co", "Co", "Co", "Co", "Co", "Co", "Co", "Co", "Co", "Co", "Co", "Co", "Co", "Co", "Co", "Co", "Co", "Co", "Co", "Co", "Co", "Co", "Co", "Co", "Co", "Co", "Co", "Co", "Co", "Co", "Co", "Co", "Co", "Co", "Co", "Co", "Co", "Co", "Co", "Co", "Co", "Co", "Co", "Co", "Co", "Co", "Co", "Co", "Co", "Co", "Co", "Co", "Co", "Co", "Co"], "cell": [[3.5138, 5.555806, 0.0], [-7.0276, 5.555806, 0.0], [0.0, 1.111161, 18.178242]], "positions": [[-2.636446, 10.809522, 14.195969], [-0.879503, 6.940236, 14.581838], [-2.636291, 8.62345, 15.123669], [-4.393398, 4.700156, 15.673595], [-6.150312, 6.422511, 16.290955], [-0.879608, 8.066246, 16.784538], [-2.636683, 9.733011, 17.356532], [-4.393758, 5.841734, 17.901857], [-2.63691, 6.412199, 0.303075], [-0.880185, 8.076727, 0.8484], [-2.63726, 9.743492, 1.420394], [-0.880355, 5.831422, 1.913977], [-2.63727, 7.553777, 2.531337], [-0.880577, 9.186288, 3.081263], [-6.151165, 5.313697, 3.623094], [-0.880422, 7.000217, 4.008963], [-2.636435, 7.434305, 13.09108], [-0.879287, 9.23445, 13.08801], [-2.636367, 10.818494, 11.985196], [-0.879501, 6.948737, 11.59576], [-2.636293, 8.628003, 11.05985], [-4.393476, 4.69969, 10.51775], [-2.636699, 6.430099, 9.886192], [-0.87992, 8.073597, 9.393431], [-2.636948, 9.736141, 8.811501], [-4.393969, 5.823833, 8.31874], [-2.637192, 7.554242, 7.687182], [-0.880575, 9.181736, 7.145081], [-6.151167, 5.305195, 6.609172], [-0.8805, 6.991244, 6.219736], [-2.637581, 8.575288, 5.116922], [-4.394232, 4.819628, 5.113852], [0.877354, 5.253716, 14.195969], [-4.393303, 6.940236, 14.581838], [0.877509, 3.067644, 15.123669], [-4.393398, 10.255962, 15.673595], [0.877288, 6.422511, 16.290955], [-4.393408, 8.066246, 16.784538], [0.877117, 4.177205, 17.356532], [2.633842, 5.841734, 17.901857], [-6.15071, 6.412199, 0.303075], [-4.393985, 8.076727, 0.8484], [0.87654, 4.187686, 1.420394], [-4.394155, 5.831422, 1.913977], [0.87653, 1.997971, 2.531337], [-4.394377, 9.186288, 3.081263], [0.876435, 5.313697, 3.623094], [-4.394222, 7.000217, 4.008963], [-6.150235, 7.434305, 13.09108], [-4.393087, 9.23445, 13.08801], [0.877433, 5.262688, 11.985196], [-4.393301, 6.948737, 11.59576], [0.877507, 3.072197, 11.05985], [-4.393476, 10.255496, 10.51775], [-6.150499, 6.430099, 9.886192], [-4.39372, 8.073597, 9.393431], [0.876852, 4.180335, 8.811501], [2.633631, 5.823833, 8.31874], [0.876608, 1.998436, 7.687182], [-4.394375, 9.181736, 7.145081], [0.876433, 5.305195, 6.609172], [-4.3943, 6.991244, 6.219736], [0.876219, 3.019482, 5.116922], [2.633368, 4.819628, 5.113852], [-2.636446, 5.253716, 14.195969], [2.634297, 6.940236, 14.581838], [-2.636291, 3.067644, 15.123669], [-0.879598, 4.700156, 15.673595], [-2.636512, 6.422511, 16.290955], [-0.879608, 2.51044, 16.784538], [-2.636683, 4.177205, 17.356532], [-0.879958, 5.841734, 17.901857], [0.87689, 6.412199, 0.303075], [-0.880185, 2.520921, 0.8484], [-2.63726, 4.187686, 1.420394], [2.633445, 5.831422, 1.913977], [0.87653, 7.553777, 2.531337], [-0.880577, 3.630482, 3.081263], [-2.637365, 5.313697, 3.623094], [-0.880422, 1.444411, 4.008963], [0.877365, 7.434305, 13.09108], [-0.879287, 3.678644, 13.08801], [-2.636367, 5.262688, 11.985196], [2.634299, 6.948737, 11.59576], [-2.636293, 3.072197, 11.05985], [-0.879676, 4.69969, 10.51775], [0.877101, 6.430099, 9.886192], [-0.87992, 2.517791, 9.393431], [-2.636948, 4.180335, 8.811501], [-0.880169, 5.823833, 8.31874], [0.876608, 7.554242, 7.687182], [-0.880575, 3.62593, 7.145081], [-2.637367, 5.305195, 6.609172], [-0.8805, 1.435438, 6.219736], [-2.637581, 3.019482, 5.116922], [-0.880432, 4.819628, 5.113852]]}}, {"cell": "Σ5(310) tilt boundary with one La", "site": "in place of one Co, 1.2 Å from site 4, 20 neighbours at 2.78–3.60 Å and the next at 3.87, -0.2 µB", "energy_from_the_grain_eV": -3.333, "dft_version": "0.2.0", "k_mesh": [5, 4, 2], "energy_eV": -493751.19091185724, "stress_GPa": [[-3.8075, -0.15, 0.186], [-0.15, -2.4032, 1.7715], [0.186, 1.7715, -4.3956]], "total_site_moment_bohr_magnetons": 183.87, "start_made_by": "relaxation in the learned potential PET-OMat", "start_angstrom": {"symbols": ["Co", "Co", "Co", "Co", "Co", "Co", "Co", "Co", "Co", "Co", "Co", "Co", "Co", "Co", "Co", "Co", "Co", "Co", "Co", "Co", "Co", "Co", "Co", "Co", "Co", "Co", "La", "Co", "Co", "Co", "Co", "Co", "Co", "Co", "Co", "Co", "Co", "Co", "Co", "Co", "Co", "Co", "Co", "Co", "Co", "Co", "Co", "Co", "Co", "Co", "Co", "Co", "Co", "Co", "Co", "Co", "Co", "Co", "Co", "Co", "Co", "Co", "Co", "Co", "Co", "Co", "Co", "Co", "Co", "Co", "Co", "Co", "Co", "Co", "Co", "Co", "Co", "Co", "Co", "Co", "Co", "Co", "Co", "Co", "Co", "Co", "Co", "Co", "Co", "Co", "Co", "Co", "Co", "Co", "Co", "Co"], "cell": [[3.5138, 5.555806, 0.0], [-7.0276, 5.555806, 0.0], [0.0, 1.111161, 18.178242]], "positions": [[-2.611927, 10.828171, 14.289089], [-0.864252, 6.968959, 14.626126], [-2.615489, 8.650779, 15.148219], [-4.354945, 4.744771, 15.70549], [-6.127299, 6.501574, 16.323171], [-0.85603, 8.13928, 16.78478], [-2.61186, 9.826019, 17.340767], [-4.362514, 5.944616, 17.895131], [-2.611856, 6.523349, 0.256702], [-0.861532, 8.202321, 0.802627], [-2.616079, 9.892263, 1.349546], [-0.855642, 5.989076, 1.857036], [-2.649545, 7.729925, 2.393285], [-0.865945, 9.362121, 2.976572], [-6.051246, 5.474352, 3.514378], [-0.983831, 7.149191, 3.914292], [-2.639042, 7.387073, 13.164293], [-0.871419, 9.201167, 13.167123], [-2.653822, 10.685901, 12.114356], [-0.880732, 6.84941, 11.710531], [-2.684589, 8.500501, 11.159929], [-4.431107, 4.534284, 10.654603], [-2.645945, 6.329493, 9.935981], [-0.926553, 7.931602, 9.525499], [-2.841673, 9.459623, 8.948158], [-4.54331, 5.501171, 8.525458], [-2.956984, 6.90643, 6.802533], [-1.053617, 8.943231, 7.379588], [-6.224185, 4.881905, 6.829461], [-0.153418, 7.308959, 5.957382], [-2.595375, 8.846847, 4.743262], [-4.332296, 4.829954, 5.232102], [0.900723, 5.278172, 14.267156], [-4.377199, 6.965687, 14.647426], [0.897414, 3.102997, 15.147207], [-4.374784, 10.305296, 15.709933], [0.897917, 6.497463, 16.30454], [-4.370973, 8.144151, 16.790045], [0.898898, 4.279618, 17.353059], [2.658311, 5.957199, 17.887605], [-6.120101, 6.542064, 0.2889], [-4.375027, 8.225444, 0.796852], [0.926563, 4.361046, 1.397587], [-4.354681, 6.007102, 1.873816], [0.98954, 2.173472, 2.495853], [-4.374634, 9.398252, 3.049443], [0.881503, 5.629522, 3.680011], [-4.263003, 7.162028, 4.064906], [-6.135374, 7.38293, 13.17184], [-4.389402, 9.19068, 13.180601], [0.858446, 5.159281, 12.094346], [-4.40653, 6.796893, 11.704406], [0.879122, 2.966073, 11.161946], [-4.410883, 10.138363, 10.669409], [-6.215687, 6.230842, 10.04215], [-4.480261, 7.858949, 9.495904], [0.973578, 4.086787, 8.976255], [2.613019, 5.727393, 8.357928], [0.909689, 1.667019, 7.862688], [-4.733774, 9.066765, 7.018174], [0.925399, 5.39087, 6.621706], [-5.937743, 6.788294, 5.558185], [0.870806, 3.40858, 4.877714], [2.739405, 5.04706, 5.11335], [-2.618679, 5.266607, 14.222158], [2.648506, 6.972595, 14.637035], [-2.61329, 3.102242, 15.146859], [-0.866452, 4.750804, 15.691818], [-2.60954, 6.479371, 16.299086], [-0.849308, 2.597774, 16.793172], [-2.60132, 4.264868, 17.360066], [-0.849403, 5.939203, 17.893213], [0.912031, 6.521639, 0.253402], [-0.821276, 2.652104, 0.842041], [-2.602251, 4.325888, 1.373352], [2.672606, 5.987276, 1.891592], [0.903491, 7.67348, 2.3746], [-0.776316, 3.870497, 3.010544], [-2.652133, 5.479146, 3.541049], [-0.7654, 1.633005, 3.927602], [0.881773, 7.406829, 13.152578], [-0.872929, 3.645271, 13.157764], [-2.623083, 5.169565, 12.016377], [2.637074, 6.841291, 11.73193], [-2.610299, 2.975953, 11.119011], [-0.851647, 4.617812, 10.567308], [0.898461, 6.305748, 10.041893], [-0.804161, 2.404485, 9.504528], [-2.601459, 4.128267, 8.970879], [-0.786991, 5.693603, 8.341675], [0.908795, 7.482648, 8.039108], [-0.362604, 3.533811, 7.211172], [-2.508299, 4.000587, 6.65491], [-1.18301, 1.686525, 6.162356], [-2.551966, 3.157312, 4.475855], [-0.966109, 5.03602, 5.212137]]}, "relaxed_by_dft_angstrom": {"symbols": ["Co", "Co", "Co", "Co", "Co", "Co", "Co", "Co", "Co", "Co", "Co", "Co", "Co", "Co", "Co", "Co", "Co", "Co", "Co", "Co", "Co", "Co", "Co", "Co", "Co", "Co", "La", "Co", "Co", "Co", "Co", "Co", "Co", "Co", "Co", "Co", "Co", "Co", "Co", "Co", "Co", "Co", "Co", "Co", "Co", "Co", "Co", "Co", "Co", "Co", "Co", "Co", "Co", "Co", "Co", "Co", "Co", "Co", "Co", "Co", "Co", "Co", "Co", "Co", "Co", "Co", "Co", "Co", "Co", "Co", "Co", "Co", "Co", "Co", "Co", "Co", "Co", "Co", "Co", "Co", "Co", "Co", "Co", "Co", "Co", "Co", "Co", "Co", "Co", "Co", "Co", "Co", "Co", "Co", "Co", "Co"], "cell": [[3.5138, 5.555806, 0.0], [-7.0276, 5.555806, 0.0], [0.0, 1.111161, 18.178242]], "positions": [[-2.612136, 10.813107, 14.299635], [-0.859849, 6.976486, 14.633278], [-2.613033, 8.648552, 15.147801], [-4.354514, 4.753484, 15.706802], [-6.127133, 6.506022, 16.312221], [-0.858621, 8.141474, 16.787311], [-2.615273, 9.824504, 17.335516], [-4.3694, 5.945383, 17.894637], [-2.62001, 6.522456, 0.264326], [-0.872202, 8.194758, 0.799702], [-2.621729, 9.883047, 1.352868], [-0.873267, 5.983962, 1.865007], [-2.662171, 7.714407, 2.43304], [-0.866607, 9.337188, 2.965111], [-6.043992, 5.446478, 3.530697], [-0.985798, 7.138916, 3.936946], [-2.614259, 7.403751, 13.160124], [-0.84328, 9.219701, 13.197606], [-2.656241, 10.674404, 12.12345], [-0.863341, 6.895206, 11.664175], [-2.686651, 8.499583, 11.163291], [-4.406464, 4.554004, 10.70078], [-2.634147, 6.357855, 9.915209], [-0.888694, 7.976979, 9.516154], [-2.88056, 9.423435, 8.964571], [-4.58896, 5.424422, 8.55304], [-2.991945, 6.877621, 6.802702], [-1.048144, 8.927241, 7.337623], [-6.271529, 4.815014, 6.831808], [-0.150968, 7.317139, 5.975348], [-2.602988, 8.85864, 4.737754], [-4.371108, 4.784265, 5.237156], [0.902895, 5.283911, 14.268736], [-4.363911, 6.976399, 14.642995], [0.896692, 3.104417, 15.144607], [-4.378297, 10.312455, 15.701519], [0.896276, 6.498222, 16.30664], [-4.371498, 8.145554, 16.788863], [0.89635, 4.273808, 17.349924], [2.658049, 5.954492, 17.886041], [-6.11943, 6.535364, 0.285908], [-4.371607, 8.217057, 0.793222], [0.917546, 4.352204, 1.393048], [-4.360154, 5.996147, 1.883154], [0.968662, 2.158502, 2.481645], [-4.384351, 9.38801, 3.047325], [0.871949, 5.585289, 3.643676], [-4.324464, 7.179089, 4.077901], [-6.12972, 7.351688, 13.178693], [-4.411343, 9.18153, 13.204492], [0.855551, 5.181983, 12.092414], [-4.393404, 6.788809, 11.711427], [0.894302, 2.970878, 11.198486], [-4.414335, 10.134543, 10.703096], [-6.224472, 6.229974, 10.065968], [-4.510882, 7.82177, 9.504926], [1.032119, 4.085518, 8.97336], [2.631963, 5.735272, 8.349096], [0.908589, 1.658498, 7.866643], [-4.79699, 9.032633, 6.909853], [0.965382, 5.416192, 6.620393], [-5.957831, 6.760516, 5.604641], [0.848504, 3.413681, 4.837282], [2.719139, 5.043835, 5.084996], [-2.619075, 5.274252, 14.218668], [2.641872, 6.99125, 14.638914], [-2.614389, 3.109912, 15.14345], [-0.865185, 4.752498, 15.683737], [-2.611472, 6.479668, 16.300223], [-0.853723, 2.597382, 16.797949], [-2.60512, 4.258955, 17.357341], [-0.854451, 5.93781, 17.891417], [0.905091, 6.516368, 0.260993], [-0.831849, 2.646449, 0.83239], [-2.610748, 4.315942, 1.374161], [2.669968, 5.978688, 1.890153], [0.898329, 7.656334, 2.384298], [-0.806604, 3.852608, 3.009095], [-2.673488, 5.45947, 3.576776], [-0.761747, 1.613126, 3.925033], [0.8766, 7.41354, 13.149217], [-0.856026, 3.653736, 13.166164], [-2.567947, 5.19137, 12.011269], [2.642501, 6.85522, 11.734803], [-2.566157, 2.999868, 11.120517], [-0.807826, 4.64675, 10.543738], [0.93876, 6.344484, 10.039897], [-0.760603, 2.440822, 9.517052], [-2.554819, 4.168422, 8.959757], [-0.757458, 5.737455, 8.31385], [0.964212, 7.538004, 8.043308], [-0.35675, 3.55319, 7.228476], [-2.513426, 4.009013, 6.606137], [-1.205432, 1.780691, 6.139656], [-2.568956, 3.177537, 4.468472], [-0.929317, 5.004301, 5.231913]]}}, {"cell": "Σ5(310) tilt boundary with one La", "site": "in place of one Co, 0.1 Å from site 2, 14 neighbours at 2.71–2.96 Å and the next at 3.42, -0.2 µB", "energy_from_the_grain_eV": -2.83, "dft_version": "0.2.0", "k_mesh": [5, 4, 2], "energy_eV": -493750.82521153404, "stress_GPa": [[-2.9047, 0.1467, -0.012], [0.1467, -2.0974, -0.0667], [-0.012, -0.0667, -3.2035]], "total_site_moment_bohr_magnetons": 183.46, "start_made_by": "relaxation in the learned potential PET-OMat", "start_angstrom": {"symbols": ["Co", "Co", "Co", "Co", "Co", "Co", "Co", "Co", "Co", "Co", "Co", "Co", "Co", "Co", "Co", "Co", "Co", "Co", "Co", "Co", "Co", "Co", "Co", "Co", "Co", "Co", "Co", "Co", "Co", "Co", "Co", "Co", "Co", "Co", "Co", "Co", "Co", "Co", "Co", "Co", "Co", "Co", "Co", "Co", "Co", "Co", "Co", "Co", "Co", "Co", "Co", "Co", "Co", "Co", "Co", "Co", "Co", "Co", "Co", "Co", "Co", "Co", "Co", "Co", "Co", "Co", "Co", "Co", "Co", "Co", "Co", "Co", "Co", "Co", "Co", "Co", "Co", "Co", "Co", "Co", "Co", "La", "Co", "Co", "Co", "Co", "Co", "Co", "Co", "Co", "Co", "Co", "Co", "Co", "Co", "Co"], "cell": [[3.5138, 5.555806, 0.0], [-7.0276, 5.555806, 0.0], [0.0, 1.111161, 18.178242]], "positions": [[-2.594896, 10.762531, 14.215185], [-0.904885, 6.87001, 14.608073], [-2.613858, 8.587088, 15.171234], [-4.435705, 4.689353, 15.800204], [-6.13339, 6.411551, 16.356405], [-0.896118, 8.038455, 16.844234], [-2.634223, 9.71848, 17.440096], [-4.396306, 5.839354, 17.973744], [-2.637741, 6.406882, 0.3656], [-0.879399, 8.072197, 0.892954], [-2.638176, 9.753847, 1.460966], [-0.874517, 5.840043, 1.949239], [-2.636625, 7.570298, 2.556362], [-0.880228, 9.199828, 3.098942], [-6.151916, 5.335152, 3.640419], [-0.878075, 7.018251, 4.007834], [-2.663299, 7.451198, 13.09608], [-0.815425, 9.164431, 13.093463], [-2.59462, 10.772619, 11.97849], [-0.904166, 6.8825, 11.578672], [-2.612773, 8.593648, 11.022591], [-4.436797, 4.691087, 10.403103], [-2.645873, 6.426236, 9.814774], [-0.897486, 8.050145, 9.343463], [-2.633311, 9.729165, 8.736201], [-4.394422, 5.82688, 8.254171], [-2.635809, 7.559124, 7.626085], [-0.876868, 9.185843, 7.10682], [-6.154833, 5.323927, 6.573805], [-0.864245, 7.008885, 6.195982], [-2.636889, 8.589592, 5.109913], [-4.396302, 4.838759, 5.104487], [1.051159, 5.297645, 14.266728], [-4.417456, 6.984168, 14.673207], [0.954191, 3.064959, 15.248273], [-4.32101, 10.235699, 15.773181], [0.874718, 6.413571, 16.358384], [-4.378465, 8.059349, 16.867729], [0.889001, 4.181532, 17.411667], [2.64148, 5.852108, 17.950278], [-6.154375, 6.419799, 0.341919], [-4.394413, 8.085389, 0.897508], [0.882098, 4.198055, 1.457276], [-4.398733, 5.842284, 1.948899], [0.874787, 2.014819, 2.55418], [-4.393559, 9.200423, 3.09976], [0.876765, 5.333244, 3.637844], [-4.394038, 7.020047, 4.009102], [-6.119697, 7.333395, 13.094201], [-4.450881, 9.217667, 13.092279], [1.046553, 5.306499, 11.920019], [-4.415825, 6.994698, 11.511123], [0.952197, 3.07233, 10.944938], [-4.318629, 10.235826, 10.431189], [-6.132626, 6.422907, 9.831077], [-4.37685, 8.072125, 9.3194], [0.887208, 4.192159, 8.766918], [2.640865, 5.838912, 8.281846], [0.870641, 2.014379, 7.662449], [-4.395596, 9.196182, 7.105064], [0.883056, 5.322552, 6.577846], [-4.407085, 7.012474, 6.199347], [0.877382, 3.035772, 5.106136], [2.63293, 4.840629, 5.102256], [-2.84604, 5.329165, 14.248867], [2.690791, 6.881083, 14.69941], [-2.740142, 3.029867, 15.224404], [-0.895661, 4.764833, 15.841497], [-2.647451, 6.4123, 16.369822], [-0.878391, 2.529031, 16.793965], [-2.648262, 4.169818, 17.412479], [-0.881731, 5.841525, 17.974666], [0.884314, 6.415338, 0.343121], [-0.878335, 2.522039, 0.878641], [-2.638633, 4.191952, 1.461344], [2.63493, 5.841729, 1.943906], [0.879865, 7.567959, 2.552996], [-0.878368, 3.644297, 3.094226], [-2.635397, 5.332853, 3.639799], [-0.87989, 1.464773, 4.011215], [0.865741, 7.326863, 13.095228], [-0.894043, 3.923296, 13.096848], [-2.840858, 5.33973, 11.938049], [2.688616, 6.892258, 11.486234], [-2.737924, 3.038136, 10.96855], [-0.897011, 4.765587, 10.365091], [0.871436, 6.426171, 9.827644], [-0.879639, 2.540786, 9.394414], [-2.647301, 4.182117, 8.762829], [-0.883514, 5.827433, 8.250955], [0.885346, 7.56674, 7.659775], [-0.878533, 3.63441, 7.123041], [-2.638754, 5.320034, 6.567272], [-0.878895, 1.452513, 6.204245], [-2.635582, 3.035805, 5.104116], [-0.876335, 4.8334, 5.109218]]}, "relaxed_by_dft_angstrom": {"symbols": ["Co", "Co", "Co", "Co", "Co", "Co", "Co", "Co", "Co", "Co", "Co", "Co", "Co", "Co", "Co", "Co", "Co", "Co", "Co", "Co", "Co", "Co", "Co", "Co", "Co", "Co", "Co", "Co", "Co", "Co", "Co", "Co", "Co", "Co", "Co", "Co", "Co", "Co", "Co", "Co", "Co", "Co", "Co", "Co", "Co", "Co", "Co", "Co", "Co", "Co", "Co", "Co", "Co", "Co", "Co", "Co", "Co", "Co", "Co", "Co", "Co", "Co", "Co", "Co", "Co", "Co", "Co", "Co", "Co", "Co", "Co", "Co", "Co", "Co", "Co", "Co", "Co", "Co", "Co", "Co", "Co", "La", "Co", "Co", "Co", "Co", "Co", "Co", "Co", "Co", "Co", "Co", "Co", "Co", "Co", "Co"], "cell": [[3.5138, 5.555806, 0.0], [-7.0276, 5.555806, 0.0], [0.0, 1.111161, 18.178242]], "positions": [[-2.579049, 10.767505, 14.21915], [-0.923313, 6.888726, 14.622927], [-2.616514, 8.599873, 15.181299], [-4.43054, 4.681212, 15.793395], [-6.128288, 6.410549, 16.364071], [-0.898253, 8.036404, 16.865092], [-2.630561, 9.716644, 17.448263], [-4.395529, 5.837954, 17.976582], [-2.6374, 6.406259, 0.370789], [-0.877737, 8.073278, 0.899446], [-2.637901, 9.752966, 1.465243], [-0.873368, 5.838105, 1.950539], [-2.634889, 7.568959, 2.564673], [-0.881107, 9.200954, 3.106001], [-6.152479, 5.336197, 3.638181], [-0.876234, 7.018741, 4.00869], [-2.690269, 7.462686, 13.096221], [-0.839916, 9.167576, 13.094523], [-2.572653, 10.777264, 11.971638], [-0.923904, 6.89383, 11.569301], [-2.61076, 8.604845, 11.012597], [-4.430631, 4.681105, 10.401552], [-2.650284, 6.419086, 9.814914], [-0.899258, 8.047486, 9.318592], [-2.629607, 9.728125, 8.726028], [-4.391636, 5.829348, 8.248752], [-2.633599, 7.556828, 7.616963], [-0.875162, 9.192137, 7.099053], [-6.15573, 5.323367, 6.573755], [-0.857918, 7.014048, 6.196365], [-2.635709, 8.594056, 5.106305], [-4.397512, 4.849409, 5.102428], [1.058371, 5.288561, 14.277088], [-4.412582, 7.019632, 14.693529], [0.954186, 3.072891, 15.250244], [-4.319089, 10.238642, 15.772563], [0.874363, 6.408046, 16.348829], [-4.376592, 8.064873, 16.892547], [0.888269, 4.185407, 17.4184], [2.643456, 5.851028, 17.951207], [-6.156457, 6.421425, 0.348815], [-4.393318, 8.085877, 0.905061], [0.880304, 4.195355, 1.459036], [-4.398409, 5.840532, 1.952525], [0.873648, 2.015388, 2.560297], [-4.393396, 9.201751, 3.105761], [0.876184, 5.329043, 3.634587], [-4.393935, 7.023676, 4.008215], [-6.062829, 7.323626, 13.092379], [-4.415966, 9.243771, 13.090176], [1.05459, 5.291993, 11.90693], [-4.408447, 7.029554, 11.491216], [0.951318, 3.075064, 10.938025], [-4.312414, 10.233984, 10.431561], [-6.127235, 6.420309, 9.822483], [-4.373752, 8.074973, 9.292376], [0.885967, 4.194076, 8.763502], [2.641014, 5.838552, 8.281905], [0.866726, 2.017764, 7.654885], [-4.395542, 9.199126, 7.097407], [0.88399, 5.317843, 6.581835], [-4.410874, 7.018998, 6.19752], [0.874967, 3.038157, 5.098938], [2.631931, 4.847271, 5.100372], [-2.861562, 5.334483, 14.248012], [2.701897, 6.890683, 14.687481], [-2.73757, 3.031747, 15.216218], [-0.902827, 4.765003, 15.820078], [-2.654374, 6.408017, 16.370502], [-0.878136, 2.524159, 16.806373], [-2.650498, 4.167601, 17.41939], [-0.884839, 5.839193, 17.973347], [0.88578, 6.409323, 0.342509], [-0.880236, 2.522462, 0.882939], [-2.638137, 4.190967, 1.46369], [2.633766, 5.840139, 1.945803], [0.879679, 7.566858, 2.558065], [-0.878173, 3.644374, 3.102168], [-2.633262, 5.328965, 3.639369], [-0.882681, 1.465475, 4.011451], [0.814478, 7.267735, 13.093335], [-0.893814, 3.830287, 13.097962], [-2.861446, 5.341338, 11.939432], [2.700378, 6.893161, 11.500135], [-2.737883, 3.035949, 10.970451], [-0.906982, 4.764866, 10.381186], [0.868862, 6.415498, 9.837637], [-0.880936, 2.533732, 9.384218], [-2.648719, 4.180942, 8.755699], [-0.885981, 5.827077, 8.250409], [0.8855, 7.562636, 7.661188], [-0.88273, 3.636683, 7.119593], [-2.637954, 5.323565, 6.565768], [-0.883096, 1.457219, 6.20408], [-2.635007, 3.039908, 5.102308], [-0.873271, 4.840044, 5.111147]]}}, {"cell": "Σ5(310) tilt boundary with one La", "site": "in place of one Co, 1.0 Å from site 6, 5 neighbours at 2.50–2.80 Å and the next at 2.92, -0.2 µB", "energy_from_the_grain_eV": -2.483, "dft_version": "0.2.0", "k_mesh": [5, 4, 2], "energy_eV": -493750.4093816238, "stress_GPa": [[-3.5559, 0.0915, 0.3567], [0.0915, -2.7908, -1.3157], [0.3567, -1.3157, -3.8448]], "total_site_moment_bohr_magnetons": 183.57, "start_made_by": "relaxation in the learned potential PET-OMat", "start_angstrom": {"symbols": ["Co", "Co", "La", "Co", "Co", "Co", "Co", "Co", "Co", "Co", "Co", "Co", "Co", "Co", "Co", "Co", "Co", "Co", "Co", "Co", "Co", "Co", "Co", "Co", "Co", "Co", "Co", "Co", "Co", "Co", "Co", "Co", "Co", "Co", "Co", "Co", "Co", "Co", "Co", "Co", "Co", "Co", "Co", "Co", "Co", "Co", "Co", "Co", "Co", "Co", "Co", "Co", "Co", "Co", "Co", "Co", "Co", "Co", "Co", "Co", "Co", "Co", "Co", "Co", "Co", "Co", "Co", "Co", "Co", "Co", "Co", "Co", "Co", "Co", "Co", "Co", "Co", "Co", "Co", "Co", "Co", "Co", "Co", "Co", "Co", "Co", "Co", "Co", "Co", "Co", "Co", "Co", "Co", "Co", "Co", "Co"], "cell": [[3.5138, 5.555806, 0.0], [-7.0276, 5.555806, 0.0], [0.0, 1.111161, 18.178242]], "positions": [[-4.31808, 11.081066, 13.275357], [-0.883591, 6.900935, 14.53993], [-2.445534, 9.459956, 14.61379], [-4.224185, 4.941924, 16.025417], [-6.131942, 6.4856, 16.356875], [-0.852221, 8.164652, 16.891765], [-2.644203, 9.861787, 17.500159], [-4.364197, 5.976364, 18.062542], [-2.617816, 6.504189, 0.358069], [-0.871737, 8.159131, 0.919819], [-2.632441, 9.822838, 1.499424], [-0.880612, 5.897142, 1.986229], [-2.627004, 7.622638, 2.579216], [-0.869549, 9.245038, 3.125797], [-6.139298, 5.383707, 3.693532], [-0.867756, 7.061916, 4.042713], [-2.626558, 7.241161, 13.006386], [-0.623554, 9.042544, 12.677789], [-2.48707, 10.7236, 11.941569], [-0.806729, 6.840518, 11.524043], [-2.584507, 8.537481, 11.034479], [-4.302252, 4.593363, 10.417328], [-2.594621, 6.348555, 9.864929], [-0.837723, 7.984211, 9.357761], [-2.605013, 9.652467, 8.805899], [-4.34887, 5.762957, 8.287485], [-2.60376, 7.500028, 7.684816], [-0.854242, 9.141238, 7.133433], [-6.123939, 5.26279, 6.625218], [-0.85424, 6.965159, 6.23003], [-2.615115, 8.581706, 5.143922], [-4.379488, 4.828562, 5.139546], [0.688825, 5.211025, 14.260341], [-4.369578, 6.932773, 14.606701], [0.951581, 3.079671, 15.162979], [-4.530755, 10.468728, 15.860759], [0.772789, 6.479735, 16.371558], [-4.371522, 8.147225, 16.821629], [0.849528, 4.229073, 17.42236], [2.612642, 5.925984, 17.99724], [-6.13221, 6.474287, 0.351291], [-4.400852, 8.136762, 0.898849], [0.877427, 4.249829, 1.488417], [-4.376842, 5.913519, 2.009139], [0.888249, 2.057823, 2.59172], [-4.385855, 9.23863, 3.114177], [0.895616, 5.374157, 3.67471], [-4.377508, 7.065154, 4.051923], [-6.216528, 7.20458, 13.188803], [-4.582256, 8.904536, 12.797474], [0.797438, 5.141003, 11.961765], [-4.392333, 6.800703, 11.51649], [0.873171, 2.926412, 11.021036], [-4.36135, 10.165968, 10.540944], [-6.103961, 6.312106, 9.832479], [-4.361999, 8.001744, 9.381281], [0.925313, 4.099652, 8.797156], [2.670893, 5.736538, 8.310796], [0.928464, 1.945365, 7.667895], [-4.356113, 9.136193, 7.13613], [0.911172, 5.263731, 6.623414], [-4.351032, 6.958782, 6.232322], [0.899926, 3.021134, 5.140319], [2.653448, 4.822515, 5.137595], [-2.706177, 5.21552, 14.211876], [2.589133, 7.169156, 14.844728], [-2.778272, 3.080084, 15.127919], [-0.979929, 4.677823, 15.763809], [-2.539735, 6.555994, 16.324698], [-0.904009, 2.582397, 16.941716], [-2.593159, 4.240169, 17.501901], [-0.889354, 5.901492, 17.998731], [0.855926, 6.473834, 0.388566], [-0.864889, 2.577939, 0.955502], [-2.62172, 4.265929, 1.517966], [2.64338, 5.898565, 1.983934], [0.884541, 7.619231, 2.58888], [-0.86748, 3.680961, 3.135125], [-2.620778, 5.38498, 3.704151], [-0.873307, 1.495613, 4.051429], [0.997535, 7.310961, 13.080318], [-0.848567, 3.609635, 13.083117], [-2.558707, 5.146791, 11.953059], [2.67189, 6.901439, 11.409052], [-2.548646, 2.942322, 10.957558], [-0.86023, 4.591597, 10.416323], [0.90996, 6.319476, 9.833542], [-0.835354, 2.439892, 9.277753], [-2.598793, 4.108421, 8.75502], [-0.850684, 5.751569, 8.284577], [0.903738, 7.500448, 7.663043], [-0.837291, 3.584884, 7.109132], [-2.607306, 5.268057, 6.601564], [-0.840881, 1.395183, 6.245263], [-2.61237, 3.030421, 5.145727], [-0.845526, 4.841379, 5.134562]]}, "relaxed_by_dft_angstrom": {"symbols": ["Co", "Co", "La", "Co", "Co", "Co", "Co", "Co", "Co", "Co", "Co", "Co", "Co", "Co", "Co", "Co", "Co", "Co", "Co", "Co", "Co", "Co", "Co", "Co", "Co", "Co", "Co", "Co", "Co", "Co", "Co", "Co", "Co", "Co", "Co", "Co", "Co", "Co", "Co", "Co", "Co", "Co", "Co", "Co", "Co", "Co", "Co", "Co", "Co", "Co", "Co", "Co", "Co", "Co", "Co", "Co", "Co", "Co", "Co", "Co", "Co", "Co", "Co", "Co", "Co", "Co", "Co", "Co", "Co", "Co", "Co", "Co", "Co", "Co", "Co", "Co", "Co", "Co", "Co", "Co", "Co", "Co", "Co", "Co", "Co", "Co", "Co", "Co", "Co", "Co", "Co", "Co", "Co", "Co", "Co", "Co"], "cell": [[3.5138, 5.555806, 0.0], [-7.0276, 5.555806, 0.0], [0.0, 1.111161, 18.178242]], "positions": [[-4.303562, 11.036833, 13.24878], [-0.864593, 6.910942, 14.537568], [-2.439669, 9.440111, 14.597991], [-4.207086, 4.96539, 16.022084], [-6.131764, 6.473107, 16.362981], [-0.849562, 8.188812, 16.917148], [-2.632198, 9.863999, 17.500295], [-4.354682, 5.972265, 18.059641], [-2.612133, 6.505785, 0.364008], [-0.862346, 8.167186, 0.934921], [-2.627177, 9.823959, 1.499473], [-0.878881, 5.900098, 1.98626], [-2.625157, 7.630471, 2.585937], [-0.865235, 9.25202, 3.136146], [-6.137435, 5.386899, 3.691349], [-0.867024, 7.067783, 4.044271], [-2.625727, 7.229435, 12.993593], [-0.561669, 9.02643, 12.681286], [-2.493545, 10.678093, 11.933732], [-0.805697, 6.859417, 11.521933], [-2.595255, 8.5195, 11.032198], [-4.299812, 4.593165, 10.423965], [-2.597722, 6.351717, 9.854301], [-0.83951, 7.986647, 9.345792], [-2.607574, 9.654591, 8.808376], [-4.353922, 5.764164, 8.290515], [-2.610445, 7.505872, 7.678382], [-0.858057, 9.14898, 7.130446], [-6.125165, 5.26237, 6.627035], [-0.862617, 6.982805, 6.232827], [-2.617899, 8.592826, 5.151668], [-4.379074, 4.83342, 5.140404], [0.729334, 5.188908, 14.29018], [-4.381672, 6.957552, 14.618006], [0.924367, 3.067288, 15.17129], [-4.528537, 10.465127, 15.881443], [0.763113, 6.485066, 16.362735], [-4.362873, 8.1499, 16.844981], [0.840203, 4.220805, 17.428423], [2.609071, 5.925925, 18.001779], [-6.135616, 6.472633, 0.360201], [-4.401303, 8.145891, 0.907102], [0.874481, 4.250753, 1.490166], [-4.370774, 5.919121, 2.006717], [0.886505, 2.059291, 2.597805], [-4.386263, 9.241243, 3.123687], [0.897101, 5.376002, 3.676387], [-4.375119, 7.066534, 4.056246], [-6.221218, 7.212553, 13.183151], [-4.624264, 8.857124, 12.751906], [0.784836, 5.139915, 11.952833], [-4.397986, 6.794546, 11.528123], [0.858316, 2.930606, 11.000864], [-4.369909, 10.169622, 10.541179], [-6.10875, 6.314313, 9.8419], [-4.366916, 8.002198, 9.374893], [0.922736, 4.103147, 8.786417], [2.668697, 5.739302, 8.310075], [0.923722, 1.943819, 7.668426], [-4.36136, 9.141816, 7.133725], [0.90946, 5.268083, 6.61799], [-4.35781, 6.967815, 6.236191], [0.896342, 3.030523, 5.147587], [2.655475, 4.827916, 5.139064], [-2.684415, 5.218898, 14.211341], [2.590543, 7.130503, 14.841199], [-2.776721, 3.086307, 15.115554], [-0.977009, 4.655547, 15.757036], [-2.523442, 6.553618, 16.326386], [-0.912204, 2.571442, 16.944598], [-2.59215, 4.23933, 17.501865], [-0.884081, 5.902654, 17.999617], [0.859016, 6.470532, 0.39592], [-0.86573, 2.580768, 0.956351], [-2.61604, 4.26932, 1.51498], [2.643379, 5.896332, 1.988692], [0.888149, 7.620172, 2.596452], [-0.868968, 3.685085, 3.144617], [-2.621901, 5.390744, 3.699505], [-0.871725, 1.49785, 4.056643], [0.989658, 7.289746, 13.069509], [-0.882201, 3.602329, 13.101808], [-2.542241, 5.15122, 11.93961], [2.658568, 6.908527, 11.410063], [-2.545545, 2.943335, 10.949512], [-0.856866, 4.596394, 10.406087], [0.902438, 6.324105, 9.828611], [-0.840327, 2.437841, 9.271154], [-2.599898, 4.108856, 8.747478], [-0.852043, 5.755245, 8.276145], [0.904191, 7.501657, 7.652082], [-0.834307, 3.593971, 7.102895], [-2.609423, 5.268404, 6.604523], [-0.840135, 1.404915, 6.248226], [-2.609897, 3.037177, 5.148767], [-0.84899, 4.859466, 5.131498]]}}, {"cell": "clean Σ5(100) twist boundary", "dft_version": "0.2.0", "k_mesh": [4, 4, 2], "energy_eV": -513145.8008726877, "stress_GPa": [[2.1205, -0.0032, 0.052], [-0.0032, 2.1253, -0.1039], [0.052, -0.1039, 0.7762]], "total_site_moment_bohr_magnetons": 195.7, "start_made_by": "relaxation in the learned potential PET-OMat", "start_angstrom": {"symbols": ["Co", "Co", "Co", "Co", "Co", "Co", "Co", "Co", "Co", "Co", "Co", "Co", "Co", "Co", "Co", "Co", "Co", "Co", "Co", "Co", "Co", "Co", "Co", "Co", "Co", "Co", "Co", "Co", "Co", "Co", "Co", "Co", "Co", "Co", "Co", "Co", "Co", "Co", "Co", "Co", "Co", "Co", "Co", "Co", "Co", "Co", "Co", "Co", "Co", "Co", "Co", "Co", "Co", "Co", "Co", "Co", "Co", "Co", "Co", "Co", "Co", "Co", "Co", "Co", "Co", "Co", "Co", "Co", "Co", "Co", "Co", "Co", "Co", "Co", "Co", "Co", "Co", "Co", "Co", "Co", "Co", "Co", "Co", "Co", "Co", "Co", "Co", "Co", "Co", "Co", "Co", "Co", "Co", "Co", "Co", "Co", "Co", "Co", "Co", "Co"], "cell": [[7.453895, -2.484632, 0.0], [2.484632, 7.453895, 0.0], [0.041411, -0.082821, 18.012229]], "positions": [[7.555285, 2.411191, 14.566749], [2.457577, 2.412761, 14.564645], [2.53662, 4.83325, 14.547994], [4.999454, 2.428413, 14.39701], [7.508661, -0.006897, 14.579157], [8.761604, 3.664341, 16.238944], [3.777966, 3.635213, 16.248772], [6.243269, 1.19243, 16.242713], [1.264661, 1.160509, 16.253542], [1.291151, 3.660859, 16.351185], [2.486001, 7.464932, 0.010518], [7.440442, 0.000803, 0.009139], [7.444361, 2.511895, 0.010707], [2.500426, 2.479785, 0.010321], [2.503322, 4.995065, 0.011922], [1.223394, 1.243916, 1.786878], [1.245772, 3.738006, 1.681547], [8.720062, 3.747938, 1.788441], [3.739682, 3.717143, 1.787354], [6.204811, 1.275381, 1.787699], [2.422438, 2.496818, 3.469056], [2.486878, 4.914631, 3.468794], [2.488417, 7.46432, 3.637353], [7.458682, 0.075435, 3.467399], [7.521989, 2.493816, 3.467871], [2.769241, 5.7717, 12.472725], [7.165768, -0.792041, 12.474829], [6.664953, 2.788164, 12.49148], [8.703415, 1.23207, 12.642464], [3.291428, 2.215989, 12.460317], [6.980185, 1.015601, 10.80053], [1.482067, 2.015431, 10.790702], [8.460918, 2.968712, 10.796761], [2.963584, 3.974241, 10.785932], [7.464391, -2.47404, 10.688289], [8.698516, 1.25148, 9.016727], [3.215246, 2.239615, 9.018106], [2.741839, 5.705359, 9.016538], [7.203685, -0.715155, 9.016925], [6.733015, 2.747258, 9.015323], [2.964139, 3.974005, 7.240367], [4.972838, 2.495453, 7.345698], [6.980726, 1.01503, 7.238804], [1.48323, 2.018467, 7.239891], [8.462793, 2.970995, 7.239546], [7.170519, -0.787765, 5.558189], [6.658802, 2.782363, 5.558451], [8.699477, 1.253781, 5.389892], [3.285895, 2.209428, 5.559846], [2.773953, 5.778308, 5.559375], [2.586021, -0.073441, 14.566749], [7.426841, 4.897393, 14.564645], [5.021252, -0.136013, 14.547994], [2.514822, 7.397676, 14.39701], [5.024029, 4.962367, 14.579157], [3.792341, 1.17971, 16.238944], [6.262598, -1.33405, 16.248772], [3.758637, 6.161694, 16.242713], [6.233924, 3.645141, 16.253542], [6.260415, 6.145491, 16.351185], [4.970633, 2.495669, 0.010518], [4.95581, 4.970066, 0.009139], [2.475097, 0.027263, 0.010707], [7.469689, 4.964416, 0.010321], [4.987954, 0.025801, 0.011922], [6.192657, 3.728548, 1.786878], [6.215035, 6.222638, 1.681547], [3.750799, 1.263307, 1.788441], [6.224313, -1.25212, 1.787354], [3.720179, 6.244645, 1.787699], [7.391701, 4.98145, 3.469056], [4.97151, -0.054632, 3.468794], [4.973049, 2.495057, 3.637353], [4.97405, 5.044698, 3.467399], [2.552725, 0.009185, 3.467871], [5.253872, 0.802436, 12.472725], [4.681136, 4.177223, 12.474829], [1.69569, 0.303532, 12.49148], [3.734152, -1.252562, 12.642464], [8.260691, 4.700621, 12.460317], [4.495553, 5.984865, 10.80053], [6.451331, 4.500063, 10.790702], [3.491655, 0.48408, 10.796761], [5.448216, -0.995022, 10.785932], [4.979759, 2.495223, 10.688289], [3.729253, -1.233151, 9.016727], [8.184509, 4.724247, 9.018106], [5.226471, 0.736095, 9.016538], [4.719053, 4.254109, 9.016925], [1.763752, 0.262626, 9.015323], [5.448771, -0.995259, 7.240367], [7.45747, -2.473811, 7.345698], [4.496095, 5.984294, 7.238804], [6.452494, 4.503098, 7.239891], [3.49353, 0.486364, 7.239546], [4.685887, 4.181498, 5.558189], [1.689539, 0.297731, 5.558451], [3.730213, -1.230851, 5.389892], [8.255159, 4.69406, 5.559846], [5.258585, 0.809045, 5.559375]]}, "relaxed_by_dft_angstrom": {"symbols": ["Co", "Co", "Co", "Co", "Co", "Co", "Co", "Co", "Co", "Co", "Co", "Co", "Co", "Co", "Co", "Co", "Co", "Co", "Co", "Co", "Co", "Co", "Co", "Co", "Co", "Co", "Co", "Co", "Co", "Co", "Co", "Co", "Co", "Co", "Co", "Co", "Co", "Co", "Co", "Co", "Co", "Co", "Co", "Co", "Co", "Co", "Co", "Co", "Co", "Co", "Co", "Co", "Co", "Co", "Co", "Co", "Co", "Co", "Co", "Co", "Co", "Co", "Co", "Co", "Co", "Co", "Co", "Co", "Co", "Co", "Co", "Co", "Co", "Co", "Co", "Co", "Co", "Co", "Co", "Co", "Co", "Co", "Co", "Co", "Co", "Co", "Co", "Co", "Co", "Co", "Co", "Co", "Co", "Co", "Co", "Co", "Co", "Co", "Co", "Co"], "cell": [[7.453895, -2.484632, 0.0], [2.484632, 7.453895, 0.0], [0.041411, -0.082821, 18.012229]], "positions": [[7.574829, 2.418711, 14.557733], [2.432145, 2.408647, 14.555177], [2.541164, 4.8124, 14.54188], [4.997622, 2.438359, 14.390403], [7.501468, 0.018266, 14.568661], [8.760157, 3.667073, 16.238679], [3.775393, 3.638, 16.252567], [6.242209, 1.196888, 16.241998], [1.262055, 1.164891, 16.256473], [1.288668, 3.663792, 16.35432], [2.48478, 7.466717, 0.010639], [7.432556, 0.006865, 0.010212], [7.447611, 2.520779, 0.010316], [2.496038, 2.474037, 0.010935], [2.510206, 4.99364, 0.011153], [1.222444, 1.245851, 1.785334], [1.245297, 3.739597, 1.678866], [8.720533, 3.748169, 1.787261], [3.738557, 3.717602, 1.785328], [6.205424, 1.27712, 1.787202], [2.399749, 2.491655, 3.476951], [2.492056, 4.89271, 3.477289], [2.486952, 7.46588, 3.64385], [7.45224, 0.099365, 3.477366], [7.544876, 2.500732, 3.477572], [2.786984, 5.782823, 12.481741], [7.147217, -0.809918, 12.484297], [6.650999, 2.804309, 12.497594], [8.710272, 1.224636, 12.649071], [3.307243, 2.195138, 12.470813], [6.981502, 1.012804, 10.800795], [1.482753, 2.0117, 10.786907], [8.463848, 2.965188, 10.797476], [2.965526, 3.969527, 10.783001], [7.465246, -2.477787, 10.685154], [8.699212, 1.249433, 9.016606], [3.215365, 2.22967, 9.017033], [2.750897, 5.702629, 9.016929], [7.196454, -0.715217, 9.016311], [6.736006, 2.75362, 9.016092], [2.965117, 3.972084, 7.241911], [4.973826, 2.494118, 7.348379], [6.981194, 1.015268, 7.239984], [1.482923, 2.017292, 7.241917], [8.464552, 2.970443, 7.240043], [7.152775, -0.802818, 5.550295], [6.644372, 2.799658, 5.549956], [8.699845, 1.251672, 5.383395], [3.301175, 2.189917, 5.549879], [2.793218, 5.792469, 5.549673], [2.605566, -0.06592, 14.557733], [7.401409, 4.893279, 14.555177], [5.025795, -0.156864, 14.54188], [2.51299, 7.407622, 14.390403], [5.016837, 4.987529, 14.568661], [3.790894, 1.182442, 16.238679], [6.260024, -1.331263, 16.252567], [3.757577, 6.166151, 16.241998], [6.231318, 3.649522, 16.256473], [6.257931, 6.148423, 16.35432], [4.969412, 2.497453, 0.010639], [4.947925, 4.976129, 0.010212], [2.478348, 0.036147, 0.010316], [7.465301, 4.958669, 0.010935], [4.994838, 0.024376, 0.011153], [6.191707, 3.730483, 1.785334], [6.21456, 6.224229, 1.678866], [3.751269, 1.263538, 1.787261], [6.223189, -1.251661, 1.785328], [3.720792, 6.246383, 1.787202], [7.369012, 4.976286, 3.476951], [4.976688, -0.076554, 3.477289], [4.971583, 2.496616, 3.64385], [4.967609, 5.068629, 3.477366], [2.575613, 0.016101, 3.477572], [5.271616, 0.813559, 12.481741], [4.662586, 4.159346, 12.484297], [1.681735, 0.319677, 12.497594], [3.741009, -1.259995, 12.649071], [8.276506, 4.679769, 12.470813], [4.49687, 5.982068, 10.800795], [6.452016, 4.496331, 10.786907], [3.494584, 0.480557, 10.797476], [5.450158, -0.999736, 10.783001], [4.980614, 2.491477, 10.685154], [3.729948, -1.235199, 9.016606], [8.184628, 4.714302, 9.017033], [5.235528, 0.733366, 9.016929], [4.711823, 4.254047, 9.016311], [1.766742, 0.268989, 9.016092], [5.449749, -0.99718, 7.241911], [7.458458, -2.475146, 7.348379], [4.496562, 5.984532, 7.239984], [6.452186, 4.501924, 7.241917], [3.495288, 0.485811, 7.240043], [4.668143, 4.166445, 5.550295], [1.675108, 0.315026, 5.549956], [3.730581, -1.232959, 5.383395], [8.270438, 4.674549, 5.549879], [5.27785, 0.823206, 5.549673]]}}, {"cell": "Σ5(100) twist boundary with one La", "site": "in place of one Co, 0.1 Å from site 5, 12 neighbours at 2.68–2.93 Å and the next at 3.23, -0.2 µB", "energy_from_the_grain_eV": -2.351, "dft_version": "0.2.0", "k_mesh": [4, 4, 2], "energy_eV": -514277.5408090436, "stress_GPa": [[-0.707, -0.0123, -0.0063], [-0.0123, -0.7169, -0.0279], [-0.0063, -0.0279, -2.9853]], "total_site_moment_bohr_magnetons": 191.95, "start_made_by": "relaxation in the learned potential PET-OMat", "start_angstrom": {"symbols": ["Co", "Co", "Co", "Co", "Co", "Co", "Co", "Co", "Co", "Co", "Co", "Co", "Co", "Co", "Co", "Co", "Co", "Co", "Co", "Co", "Co", "Co", "Co", "Co", "Co", "Co", "Co", "Co", "Co", "Co", "Co", "Co", "Co", "Co", "Co", "Co", "Co", "Co", "Co", "Co", "Co", "Co", "Co", "Co", "Co", "Co", "Co", "Co", "Co", "Co", "Co", "Co", "Co", "La", "Co", "Co", "Co", "Co", "Co", "Co", "Co", "Co", "Co", "Co", "Co", "Co", "Co", "Co", "Co", "Co", "Co", "Co", "Co", "Co", "Co", "Co", "Co", "Co", "Co", "Co", "Co", "Co", "Co", "Co", "Co", "Co", "Co", "Co", "Co", "Co", "Co", "Co", "Co", "Co", "Co", "Co", "Co", "Co", "Co", "Co"], "cell": [[7.453895, -2.484632, 0.0], [2.484632, 7.453895, 0.0], [0.041411, -0.082821, 18.012229]], "positions": [[7.666154, 2.600216, 14.559028], [2.357494, 2.19443, 14.557334], [2.556588, 4.461675, 14.42051], [4.999242, 2.455327, 14.397349], [7.514808, 0.315178, 14.483691], [8.679003, 3.622622, 16.433883], [3.749273, 3.589591, 16.306883], [6.277885, 1.254364, 16.280429], [1.343968, 1.217032, 16.444974], [1.301612, 3.670388, 16.385576], [2.488437, 7.474062, 0.032258], [7.446855, 0.044347, 0.073389], [7.436237, 2.523795, 0.07971], [2.516902, 2.476898, 0.084122], [2.506321, 4.966459, 0.078042], [1.227044, 1.245467, 1.816543], [1.24974, 3.743978, 1.744586], [8.726033, 3.755584, 1.819973], [3.7495, 3.716175, 1.845183], [6.206405, 1.285071, 1.84893], [2.398899, 2.489017, 3.505078], [2.498312, 4.898042, 3.500984], [2.489961, 7.469456, 3.657621], [7.459105, 0.099814, 3.500181], [7.556158, 2.510888, 3.509131], [2.782012, 5.647313, 12.342028], [7.127494, -0.686476, 12.373927], [6.654532, 2.752607, 12.481209], [8.689124, 1.225791, 12.552991], [3.303606, 2.27028, 12.466914], [6.942774, 1.027616, 10.731625], [1.488571, 2.035007, 10.730984], [8.442239, 2.951543, 10.733469], [2.990828, 3.958158, 10.710438], [7.465822, -2.470257, 10.760401], [8.693087, 1.253365, 8.980609], [3.216067, 2.231534, 8.970718], [2.744937, 5.721862, 9.003089], [7.193471, -0.721651, 9.001295], [6.723337, 2.762, 8.970517], [2.955586, 3.985096, 7.232583], [4.969349, 2.501221, 7.327667], [6.981562, 1.014451, 7.228638], [1.474981, 2.019955, 7.233131], [8.462784, 2.978695, 7.234298], [7.144146, -0.801561, 5.554304], [6.641252, 2.806532, 5.560853], [8.69735, 1.257433, 5.393255], [3.297235, 2.196151, 5.562475], [2.790994, 5.802305, 5.556103], [2.931112, -0.070059, 14.476388], [7.080529, 4.892539, 14.442], [5.225361, -0.240523, 14.530927], [2.520505, 7.373332, 14.350019], [4.821369, 5.068586, 14.588249], [3.853033, 1.157514, 16.290624], [6.220946, -1.244184, 16.433773], [3.816829, 6.093818, 16.445055], [6.185659, 3.684031, 16.298801], [6.268734, 6.147839, 16.389943], [4.976692, 2.501342, 0.067188], [4.955179, 4.96193, 0.083485], [2.519204, 0.032248, 0.075999], [7.441477, 4.97118, 0.077663], [5.004159, 0.042825, 0.081063], [6.193292, 3.727886, 1.845389], [6.221054, 6.228808, 1.744688], [3.762585, 1.272137, 1.84824], [6.233184, -1.247614, 1.817584], [3.722539, 6.250886, 1.819152], [7.376106, 4.980164, 3.499135], [4.989227, -0.079397, 3.508222], [4.974966, 2.500134, 3.678265], [4.967696, 5.077011, 3.505324], [2.578132, 0.019615, 3.501029], [5.208573, 0.819739, 12.47415], [4.723152, 4.172373, 12.476178], [1.815351, 0.341951, 12.379366], [3.734882, -1.249744, 12.556099], [8.14891, 4.679471, 12.343786], [4.511963, 5.977915, 10.744786], [6.433626, 4.472363, 10.716359], [3.504162, 0.518362, 10.728807], [5.428356, -0.979167, 10.7246], [4.973596, 2.497129, 10.657875], [3.724366, -1.227775, 8.98139], [8.192064, 4.722949, 9.002356], [5.233645, 0.746064, 8.970688], [4.703856, 4.254643, 8.971404], [1.7497, 0.273864, 9.00197], [5.448039, -0.994579, 7.234748], [7.454742, -2.469011, 7.340949], [4.489653, 5.993821, 7.232151], [6.454177, 4.512804, 7.2318], [3.483681, 0.486298, 7.228876], [4.662774, 4.173787, 5.560887], [1.667205, 0.324162, 5.552895], [3.728489, -1.227731, 5.392857], [8.271468, 4.676616, 5.556165], [5.273086, 0.828556, 5.562785]]}, "relaxed_by_dft_angstrom": {"symbols": ["Co", "Co", "Co", "Co", "Co", "Co", "Co", "Co", "Co", "Co", "Co", "Co", "Co", "Co", "Co", "Co", "Co", "Co", "Co", "Co", "Co", "Co", "Co", "Co", "Co", "Co", "Co", "Co", "Co", "Co", "Co", "Co", "Co", "Co", "Co", "Co", "Co", "Co", "Co", "Co", "Co", "Co", "Co", "Co", "Co", "Co", "Co", "Co", "Co", "Co", "Co", "Co", "Co", "La", "Co", "Co", "Co", "Co", "Co", "Co", "Co", "Co", "Co", "Co", "Co", "Co", "Co", "Co", "Co", "Co", "Co", "Co", "Co", "Co", "Co", "Co", "Co", "Co", "Co", "Co", "Co", "Co", "Co", "Co", "Co", "Co", "Co", "Co", "Co", "Co", "Co", "Co", "Co", "Co", "Co", "Co", "Co", "Co", "Co", "Co"], "cell": [[7.453895, -2.484632, 0.0], [2.484632, 7.453895, 0.0], [0.041411, -0.082821, 18.012229]], "positions": [[7.648411, 2.643403, 14.572912], [2.384692, 2.152136, 14.574892], [2.51791, 4.440103, 14.407705], [5.004252, 2.450021, 14.376069], [7.552595, 0.335783, 14.466923], [8.68151, 3.629035, 16.448356], [3.752666, 3.597521, 16.324808], [6.275796, 1.244961, 16.305666], [1.342404, 1.206301, 16.452789], [1.298661, 3.669129, 16.394152], [2.48876, 7.476943, 0.064722], [7.451536, 0.043331, 0.08918], [7.432938, 2.521102, 0.101], [2.518418, 2.482284, 0.102286], [2.501959, 4.96794, 0.095167], [1.226755, 1.248454, 1.826133], [1.249355, 3.745418, 1.745552], [8.726018, 3.756609, 1.825354], [3.748569, 3.718392, 1.843875], [6.207149, 1.287675, 1.848971], [2.403871, 2.497306, 3.505688], [2.499419, 4.899843, 3.504435], [2.490505, 7.469737, 3.671476], [7.457622, 0.10371, 3.505079], [7.552801, 2.511448, 3.511032], [2.773114, 5.614877, 12.333466], [7.130505, -0.663999, 12.360755], [6.671696, 2.727551, 12.470813], [8.676938, 1.233361, 12.521283], [3.279321, 2.30626, 12.461304], [6.933821, 1.026, 10.713572], [1.488263, 2.038803, 10.721327], [8.442881, 2.949689, 10.71773], [2.998123, 3.960675, 10.692941], [7.466311, -2.471084, 10.756353], [8.692733, 1.25125, 8.975731], [3.216877, 2.23476, 8.964071], [2.744519, 5.721882, 8.99741], [7.196, -0.726806, 8.995341], [6.720721, 2.754677, 8.962701], [2.956321, 3.981203, 7.230083], [4.968795, 2.498964, 7.317288], [6.982536, 1.01182, 7.225984], [1.476893, 2.01611, 7.227089], [8.46221, 2.976819, 7.230075], [7.152959, -0.80032, 5.556942], [6.645944, 2.802538, 5.561635], [8.698904, 1.255858, 5.392343], [3.292934, 2.190879, 5.559924], [2.782174, 5.795312, 5.560432], [2.951333, -0.108091, 14.460741], [7.055575, 4.92858, 14.423159], [5.261949, -0.215032, 14.546928], [2.516304, 7.366816, 14.349289], [4.772901, 5.050769, 14.605636], [3.846033, 1.159981, 16.314739], [6.230857, -1.244184, 16.440073], [3.808308, 6.097235, 16.462163], [6.197433, 3.681287, 16.317657], [6.268667, 6.1471, 16.39727], [4.978633, 2.502992, 0.061895], [4.960026, 4.960728, 0.102674], [2.517751, 0.030176, 0.092457], [7.44243, 4.977989, 0.093885], [5.000184, 0.046732, 0.100904], [6.193557, 3.731596, 1.847105], [6.220359, 6.230862, 1.74538], [3.763077, 1.273786, 1.84594], [6.232194, -1.245659, 1.825829], [3.723574, 6.253497, 1.825478], [7.376319, 4.983603, 3.503089], [4.984929, -0.072105, 3.509024], [4.97549, 2.50143, 3.68125], [4.970771, 5.07667, 3.507171], [2.580205, 0.025404, 3.505902], [5.181003, 0.800013, 12.467388], [4.756816, 4.196195, 12.4685], [1.845982, 0.336987, 12.371611], [3.734519, -1.246733, 12.521662], [8.123821, 4.688325, 12.329939], [4.514812, 5.976217, 10.732208], [6.438415, 4.464204, 10.698704], [3.50365, 0.527536, 10.710108], [5.425181, -0.979729, 10.709589], [4.971665, 2.499014, 10.659633], [3.725171, -1.229477, 8.976351], [8.195465, 4.721796, 8.996907], [5.228929, 0.747145, 8.963041], [4.710095, 4.251535, 8.964935], [1.747207, 0.26978, 8.996181], [5.449629, -0.995944, 7.229843], [7.454583, -2.471487, 7.335019], [4.489211, 5.989508, 7.227137], [6.454063, 4.510338, 7.228232], [3.484753, 0.483717, 7.227351], [4.662163, 4.174853, 5.558648], [1.671594, 0.310476, 5.558095], [3.729597, -1.22903, 5.391948], [8.267035, 4.681146, 5.558915], [5.273871, 0.821538, 5.562643]]}}, {"cell": "Σ5(100) twist boundary with one La", "site": "in place of one Co, 0.3 Å from site 2, 10 neighbours at 2.45–2.88 Å and the next at 3.09, -0.2 µB", "energy_from_the_grain_eV": -2.242, "dft_version": "0.2.0", "k_mesh": [4, 4, 2], "energy_eV": -514277.459446746, "stress_GPa": [[-0.3258, -0.5339, 0.1828], [-0.5339, -0.8185, 0.6105], [0.1828, 0.6105, -2.6938]], "total_site_moment_bohr_magnetons": 191.83, "start_made_by": "relaxation in the learned potential PET-OMat", "start_angstrom": {"symbols": ["Co", "Co", "Co", "Co", "Co", "Co", "Co", "Co", "Co", "Co", "Co", "Co", "Co", "Co", "Co", "Co", "Co", "Co", "Co", "Co", "Co", "Co", "Co", "Co", "Co", "Co", "Co", "Co", "Co", "Co", "Co", "Co", "Co", "Co", "Co", "Co", "Co", "Co", "Co", "Co", "Co", "Co", "Co", "Co", "Co", "Co", "Co", "Co", "Co", "Co", "Co", "Co", "La", "Co", "Co", "Co", "Co", "Co", "Co", "Co", "Co", "Co", "Co", "Co", "Co", "Co", "Co", "Co", "Co", "Co", "Co", "Co", "Co", "Co", "Co", "Co", "Co", "Co", "Co", "Co", "Co", "Co", "Co", "Co", "Co", "Co", "Co", "Co", "Co", "Co", "Co", "Co", "Co", "Co", "Co", "Co", "Co", "Co", "Co", "Co"], "cell": [[7.453895, -2.484632, 0.0], [2.484632, 7.453895, 0.0], [0.041411, -0.082821, 18.012229]], "positions": [[7.396681, 2.086084, 14.566971], [2.545285, 2.27563, 14.552152], [2.398484, 4.740258, 14.57354], [5.030357, 2.708481, 14.309457], [7.729505, -0.233397, 14.548016], [8.551137, 3.516494, 16.245909], [3.679115, 3.580209, 16.289733], [6.189496, 1.094449, 16.396537], [1.139688, 1.063302, 16.421429], [1.211936, 3.533267, 16.395702], [2.31261, 7.349225, 0.083525], [7.305677, -0.093774, 0.085539], [7.33497, 2.405568, 0.075292], [2.378495, 2.389314, 0.087482], [2.356219, 4.877902, 0.076431], [1.09219, 1.147078, 1.814286], [1.12628, 3.624943, 1.760375], [8.569895, 3.650961, 1.865675], [3.595661, 3.616043, 1.857355], [6.055072, 1.171049, 1.785753], [2.259847, 2.348418, 3.570572], [2.355206, 4.822159, 3.507754], [2.384675, 7.425307, 3.648569], [7.296483, 0.004885, 3.479621], [7.377506, 2.358404, 3.478077], [3.023369, 5.870326, 12.585364], [7.303202, -0.64531, 12.361362], [6.883882, 2.949672, 12.443132], [8.809159, 1.310369, 12.622261], [3.415162, 2.320827, 12.437079], [7.165503, 1.145427, 10.689714], [1.633822, 2.133855, 10.709752], [8.652481, 3.093223, 10.786909], [3.095159, 4.09474, 10.766965], [7.61282, -2.374553, 10.700926], [8.856885, 1.376068, 8.973194], [3.355168, 2.340005, 8.981594], [2.875021, 5.81874, 8.978591], [7.327823, -0.61964, 8.997046], [6.898796, 2.875976, 8.968499], [3.099411, 4.092942, 7.207067], [5.125151, 2.574979, 7.328216], [7.110782, 1.119664, 7.24849], [1.620716, 2.130508, 7.264471], [8.611149, 3.089275, 7.193174], [7.324899, -0.709566, 5.594033], [6.788536, 2.929559, 5.563619], [8.768044, 1.329753, 5.407414], [3.420415, 2.323433, 5.566925], [2.968139, 5.882602, 5.481627], [2.135494, -0.127508, 14.632001], [7.134477, 4.422006, 14.380931], [4.915697, -0.19509, 14.284037], [2.217373, 7.328337, 14.443835], [4.836542, 5.057021, 14.572297], [3.597066, 1.132402, 16.407638], [6.157285, -1.503308, 16.386335], [3.549094, 6.05208, 16.371645], [6.096857, 3.540968, 16.353551], [6.055664, 6.002758, 16.418782], [4.841365, 2.405655, 0.066091], [4.802441, 4.876851, 0.080554], [2.344906, -0.08324, 0.084284], [7.312817, 4.840643, 0.061127], [4.850054, -0.101623, 0.018159], [6.062218, 3.632392, 1.821368], [6.09784, 6.106458, 1.735088], [3.614214, 1.163833, 1.841235], [6.068634, -1.353788, 1.837972], [3.566743, 6.141104, 1.810664], [7.221546, 4.840895, 3.573442], [4.841939, -0.144853, 3.501514], [4.873481, 2.448302, 3.650976], [4.817801, 4.981046, 3.487623], [2.419735, -0.119641, 3.466905], [5.48816, 1.087329, 12.29964], [4.828682, 4.188265, 12.406576], [1.823086, 0.494997, 12.490075], [3.633263, -1.313396, 12.485169], [8.403162, 4.81856, 12.425814], [4.578756, 6.089196, 10.698334], [6.596806, 4.589411, 10.67898], [3.60213, 0.596402, 10.78552], [5.553606, -0.875956, 10.786881], [5.11991, 2.621078, 10.594216], [3.863104, -1.108692, 8.997048], [8.343699, 4.83941, 8.99582], [5.369437, 0.832553, 8.999903], [4.829766, 4.368639, 8.964408], [1.898042, 0.383689, 8.986666], [5.583491, -0.874791, 7.224239], [7.604392, -2.383905, 7.31561], [4.623429, 6.101053, 7.236285], [6.596878, 4.624749, 7.271908], [3.637593, 0.601153, 7.207189], [4.84919, 4.25888, 5.598906], [1.819847, 0.45004, 5.551077], [3.80223, -1.144374, 5.408296], [8.382223, 4.814744, 5.564787], [5.454143, 0.907956, 5.486425]]}, "relaxed_by_dft_angstrom": {"symbols": ["Co", "Co", "Co", "Co", "Co", "Co", "Co", "Co", "Co", "Co", "Co", "Co", "Co", "Co", "Co", "Co", "Co", "Co", "Co", "Co", "Co", "Co", "Co", "Co", "Co", "Co", "Co", "Co", "Co", "Co", "Co", "Co", "Co", "Co", "Co", "Co", "Co", "Co", "Co", "Co", "Co", "Co", "Co", "Co", "Co", "Co", "Co", "Co", "Co", "Co", "Co", "Co", "La", "Co", "Co", "Co", "Co", "Co", "Co", "Co", "Co", "Co", "Co", "Co", "Co", "Co", "Co", "Co", "Co", "Co", "Co", "Co", "Co", "Co", "Co", "Co", "Co", "Co", "Co", "Co", "Co", "Co", "Co", "Co", "Co", "Co", "Co", "Co", "Co", "Co", "Co", "Co", "Co", "Co", "Co", "Co", "Co", "Co", "Co", "Co"], "cell": [[7.453895, -2.484632, 0.0], [2.484632, 7.453895, 0.0], [0.041411, -0.082821, 18.012229]], "positions": [[7.385769, 2.036642, 14.559736], [2.595125, 2.307071, 14.553313], [2.40708, 4.760571, 14.582017], [5.011575, 2.694073, 14.357774], [7.767253, -0.302322, 14.562441], [8.569311, 3.500757, 16.285208], [3.691775, 3.599076, 16.316196], [6.197869, 1.085124, 16.384513], [1.16594, 1.0617, 16.437644], [1.215575, 3.523421, 16.400945], [2.331205, 7.349947, 0.098871], [7.315713, -0.10277, 0.087431], [7.347009, 2.399096, 0.088988], [2.393715, 2.397902, 0.102409], [2.361083, 4.881608, 0.081753], [1.106317, 1.154124, 1.808882], [1.136468, 3.629238, 1.750395], [8.581423, 3.65772, 1.864463], [3.615171, 3.623613, 1.861229], [6.072176, 1.174028, 1.782583], [2.275572, 2.359618, 3.564466], [2.364575, 4.843164, 3.497184], [2.414244, 7.431183, 3.654134], [7.308798, 0.008616, 3.483804], [7.394117, 2.360433, 3.478864], [3.001452, 5.865583, 12.578194], [7.321041, -0.618088, 12.356583], [6.895, 3.009428, 12.466527], [8.805402, 1.322282, 12.620438], [3.381901, 2.316489, 12.416653], [7.165719, 1.159294, 10.681464], [1.61813, 2.130806, 10.703678], [8.641514, 3.105216, 10.782672], [3.070121, 4.09103, 10.754816], [7.603832, -2.368009, 10.688427], [8.841474, 1.372121, 8.964343], [3.342037, 2.33693, 8.977916], [2.853516, 5.815995, 8.96917], [7.317937, -0.62178, 8.997704], [6.890579, 2.870558, 8.964094], [3.081274, 4.083818, 7.205913], [5.108029, 2.57075, 7.335105], [7.097231, 1.115285, 7.246518], [1.601559, 2.121355, 7.263577], [8.593532, 3.085294, 7.186828], [7.310694, -0.715888, 5.590359], [6.778107, 2.924236, 5.559989], [8.752067, 1.312613, 5.402968], [3.401567, 2.326058, 5.576295], [2.94106, 5.869298, 5.4943], [2.100251, -0.113473, 14.638354], [7.180051, 4.404297, 14.416631], [4.911149, -0.183424, 14.243579], [2.22329, 7.283095, 14.441257], [4.862313, 5.04331, 14.561382], [3.623944, 1.154059, 16.396056], [6.169122, -1.521047, 16.361829], [3.564566, 6.060944, 16.386002], [6.111958, 3.53051, 16.347501], [6.063156, 6.012422, 16.408292], [4.856295, 2.412772, 0.074806], [4.817042, 4.879332, 0.093452], [2.368213, -0.077395, 0.087907], [7.326229, 4.843959, 0.061564], [4.858984, -0.098716, 0.024819], [6.075893, 3.639093, 1.815239], [6.115437, 6.113597, 1.729357], [3.634987, 1.168844, 1.843879], [6.081976, -1.348198, 1.836948], [3.587816, 6.151305, 1.803722], [7.23979, 4.847444, 3.565874], [4.85473, -0.128246, 3.50149], [4.901046, 2.458975, 3.658565], [4.827578, 4.985809, 3.496771], [2.436003, -0.117857, 3.466308], [5.52493, 1.161168, 12.287218], [4.800296, 4.167109, 12.400316], [1.809028, 0.480664, 12.485419], [3.563812, -1.370904, 12.46661], [8.402015, 4.857118, 12.41786], [4.561716, 6.074225, 10.683325], [6.587063, 4.590678, 10.667881], [3.58769, 0.585267, 10.797272], [5.547795, -0.861655, 10.79496], [5.092242, 2.625331, 10.575939], [3.846865, -1.109888, 8.994619], [8.331815, 4.847416, 8.993457], [5.353775, 0.828152, 9.001998], [4.818643, 4.360918, 8.957216], [1.888674, 0.38009, 8.986536], [5.568226, -0.880808, 7.225159], [7.588036, -2.385608, 7.318171], [4.607545, 6.098269, 7.236066], [6.580627, 4.617774, 7.272475], [3.621679, 0.592721, 7.200807], [4.835107, 4.251911, 5.60059], [1.810213, 0.444728, 5.545299], [3.784698, -1.163627, 5.407375], [8.362946, 4.82303, 5.572113], [5.427382, 0.896021, 5.500964]]}}, {"cell": "Σ5(100) twist boundary with one La", "site": "in place of one Co, 0.3 Å from site 4, with like sites only 2.28 Å apart, 11 neighbours at 2.44–2.94 Å and the next at 3.16, -0.2 µB", "energy_from_the_grain_eV": -2.228, "dft_version": "0.2.0", "k_mesh": [4, 4, 2], "energy_eV": -514277.42862469685, "stress_GPa": [[-0.8408, -0.1091, 0.771], [-0.1091, -0.2085, -0.2537], [0.771, -0.2537, -2.8676]], "total_site_moment_bohr_magnetons": 191.74, "start_made_by": "relaxation in the learned potential PET-OMat", "start_angstrom": {"symbols": ["Co", "Co", "Co", "Co", "Co", "Co", "Co", "Co", "Co", "Co", "Co", "Co", "Co", "Co", "Co", "Co", "Co", "Co", "Co", "Co", "Co", "Co", "Co", "Co", "Co", "Co", "Co", "Co", "Co", "Co", "Co", "Co", "Co", "Co", "Co", "Co", "Co", "Co", "Co", "Co", "Co", "Co", "Co", "Co", "Co", "Co", "La", "Co", "Co", "Co", "Co", "Co", "Co", "Co", "Co", "Co", "Co", "Co", "Co", "Co", "Co", "Co", "Co", "Co", "Co", "Co", "Co", "Co", "Co", "Co", "Co", "Co", "Co", "Co", "Co", "Co", "Co", "Co", "Co", "Co", "Co", "Co", "Co", "Co", "Co", "Co", "Co", "Co", "Co", "Co", "Co", "Co", "Co", "Co", "Co", "Co", "Co", "Co", "Co", "Co"], "cell": [[7.453895, -2.484632, 0.0], [2.484632, 7.453895, 0.0], [0.041411, -0.082821, 18.012229]], "positions": [[7.663067, 2.331629, 14.562218], [2.540897, 2.30494, 14.589417], [2.68194, 4.706049, 14.496316], [5.063655, 2.361636, 14.418354], [7.645399, -0.098546, 14.58699], [8.876018, 3.562169, 16.227633], [3.895152, 3.547171, 16.258405], [6.356547, 1.090651, 16.212311], [1.377201, 1.059211, 16.261198], [1.412795, 3.585762, 16.331808], [2.618962, 7.372493, -0.03309], [7.555316, -0.085113, -0.028867], [7.565781, 2.41913, -0.006731], [2.622314, 2.360385, -0.039951], [2.65356, 4.905232, -0.033789], [1.354818, 1.145346, 1.739854], [1.40344, 3.62688, 1.597603], [8.894601, 3.670683, 1.6988], [3.848102, 3.64416, 1.705939], [6.299995, 1.139429, 1.759896], [2.485299, 2.445444, 3.425646], [2.691667, 4.872143, 3.467095], [2.580638, 7.399116, 3.602954], [7.592896, -0.011152, 3.433842], [7.782395, 2.345026, 3.244244], [2.636883, 5.862781, 12.502118], [7.017383, -0.682476, 12.511556], [6.567855, 2.938094, 12.58224], [8.625625, 1.285292, 12.65285], [3.210487, 2.329807, 12.46837], [6.86204, 1.131471, 10.85571], [1.374376, 2.107977, 10.8355], [8.333695, 3.070063, 10.833909], [2.84625, 4.082508, 10.803576], [7.373457, -2.361679, 10.769496], [8.58743, 1.359221, 9.077339], [3.103044, 2.318121, 9.090997], [2.63409, 5.838167, 9.080768], [7.101406, -0.609682, 9.098179], [6.599333, 2.870589, 9.025889], [2.826066, 4.075092, 7.359366], [4.792366, 2.573669, 7.427188], [6.864939, 1.044633, 7.41229], [1.424275, 2.114223, 7.307848], [8.397078, 3.145571, 7.393707], [7.133367, -0.494869, 5.598822], [6.607351, 2.891699, 5.29053], [8.949629, 1.190536, 5.308151], [3.311328, 2.170712, 5.586529], [2.465058, 5.966933, 5.571009], [2.698519, -0.155436, 14.556588], [7.507304, 4.778128, 14.586543], [5.173626, -0.268427, 14.485463], [2.569256, 7.33558, 14.41899], [5.162453, 4.861067, 14.586235], [3.914944, 1.071807, 16.212513], [6.368986, -1.423704, 16.256137], [3.875295, 6.060399, 16.199153], [6.346982, 3.540294, 16.28075], [6.384947, 6.058487, 16.320724], [5.088929, 2.390725, -0.00992], [5.084096, 4.890443, -0.011648], [2.601133, -0.074172, -0.032907], [7.580196, 4.861959, -0.008316], [5.112912, -0.077066, -0.023188], [6.299192, 3.602385, 1.768004], [6.354731, 6.145335, 1.675348], [3.844528, 1.132409, 1.712633], [6.366563, -1.337329, 1.710935], [3.879476, 6.178414, 1.764132], [7.55825, 4.867586, 3.34068], [5.158777, -0.216354, 3.515066], [4.859247, 2.314026, 3.495243], [5.12992, 4.968909, 3.401352], [2.711511, -0.021813, 3.512924], [5.134886, 0.90003, 12.493247], [4.533733, 4.274085, 12.514928], [1.592845, 0.45129, 12.589381], [3.659079, -1.20908, 12.651969], [8.173277, 4.817855, 12.463087], [4.372585, 6.088998, 10.882584], [6.334454, 4.585796, 10.816025], [3.361903, 0.578677, 10.859479], [5.328039, -0.887407, 10.799434], [4.885549, 2.610769, 10.744113], [3.57153, -1.144221, 9.089807], [8.081233, 4.825353, 9.093544], [5.098886, 0.846563, 9.088115], [4.570184, 4.359486, 9.070935], [1.634578, 0.365543, 9.078129], [5.331087, -0.88881, 7.416512], [7.356399, -2.305331, 7.373977], [4.287713, 6.068851, 7.235449], [6.292247, 4.674505, 7.377261], [3.316954, 0.524295, 7.33735], [4.172756, 4.373627, 5.417615], [1.561753, 0.434414, 5.519916], [3.515843, -1.316858, 5.409284], [8.240825, 5.174383, 5.510664], [4.986858, 0.620915, 5.612719]]}, "relaxed_by_dft_angstrom": {"symbols": ["Co", "Co", "Co", "Co", "Co", "Co", "Co", "Co", "Co", "Co", "Co", "Co", "Co", "Co", "Co", "Co", "Co", "Co", "Co", "Co", "Co", "Co", "Co", "Co", "Co", "Co", "Co", "Co", "Co", "Co", "Co", "Co", "Co", "Co", "Co", "Co", "Co", "Co", "Co", "Co", "Co", "Co", "Co", "Co", "Co", "Co", "La", "Co", "Co", "Co", "Co", "Co", "Co", "Co", "Co", "Co", "Co", "Co", "Co", "Co", "Co", "Co", "Co", "Co", "Co", "Co", "Co", "Co", "Co", "Co", "Co", "Co", "Co", "Co", "Co", "Co", "Co", "Co", "Co", "Co", "Co", "Co", "Co", "Co", "Co", "Co", "Co", "Co", "Co", "Co", "Co", "Co", "Co", "Co", "Co", "Co", "Co", "Co", "Co", "Co"], "cell": [[7.453895, -2.484632, 0.0], [2.484632, 7.453895, 0.0], [0.041411, -0.082821, 18.012229]], "positions": [[7.638777, 2.33063, 14.570792], [2.542897, 2.309007, 14.58917], [2.668559, 4.71599, 14.498804], [5.053696, 2.372193, 14.419198], [7.64563, -0.096989, 14.592242], [8.867577, 3.565264, 16.224968], [3.886584, 3.551904, 16.257928], [6.345781, 1.095637, 16.209749], [1.369322, 1.061774, 16.259308], [1.403607, 3.588513, 16.337585], [2.608475, 7.373662, -0.038259], [7.551269, -0.08423, -0.035315], [7.55656, 2.416461, -0.004309], [2.616704, 2.365548, -0.048238], [2.642973, 4.911385, -0.034312], [1.345004, 1.141117, 1.726909], [1.395739, 3.61001, 1.596839], [8.896501, 3.671479, 1.705055], [3.837763, 3.64899, 1.704215], [6.284617, 1.133177, 1.751832], [2.481092, 2.44378, 3.419519], [2.690809, 4.86958, 3.486858], [2.589216, 7.406801, 3.598613], [7.581774, -0.036882, 3.418882], [7.764421, 2.334154, 3.194909], [2.636913, 5.856335, 12.496792], [7.02216, -0.685528, 12.516109], [6.578429, 2.928431, 12.581017], [8.644217, 1.277902, 12.658896], [3.217157, 2.324715, 12.472237], [6.87165, 1.13192, 10.862724], [1.384864, 2.106433, 10.83727], [8.340725, 3.068114, 10.831937], [2.85795, 4.074898, 10.798351], [7.375579, -2.366559, 10.761662], [8.59814, 1.351938, 9.089286], [3.115265, 2.313326, 9.107682], [2.636388, 5.836887, 9.098329], [7.11432, -0.611767, 9.1161], [6.606589, 2.865478, 9.030869], [2.832927, 4.078225, 7.361336], [4.798879, 2.552068, 7.420514], [6.891299, 1.042406, 7.412933], [1.451502, 2.109436, 7.333622], [8.410893, 3.14045, 7.389665], [7.190656, -0.460184, 5.606616], [6.625085, 2.893025, 5.283576], [8.952642, 1.176847, 5.341427], [3.320292, 2.173666, 5.566258], [2.440459, 5.985918, 5.584454], [2.676855, -0.15346, 14.562173], [7.50773, 4.77816, 14.582746], [5.164867, -0.259697, 14.487435], [2.560147, 7.345775, 14.415896], [5.161458, 4.862341, 14.589367], [3.906885, 1.074645, 16.210897], [6.360249, -1.423495, 16.256058], [3.864301, 6.062085, 16.195106], [6.340361, 3.544831, 16.283208], [6.37587, 6.060041, 16.320186], [5.076926, 2.395978, -0.013972], [5.080484, 4.89491, -0.016997], [2.586947, -0.082367, -0.038895], [7.576818, 4.864139, -0.011509], [5.103484, -0.076015, -0.027773], [6.29152, 3.619359, 1.757754], [6.347225, 6.149713, 1.668411], [3.825776, 1.140608, 1.695729], [6.356063, -1.338541, 1.698915], [3.87389, 6.17274, 1.771767], [7.580238, 4.878608, 3.333181], [5.147384, -0.198007, 3.4974], [4.846987, 2.309212, 3.45208], [5.145913, 4.962328, 3.402227], [2.703621, -0.011547, 3.516239], [5.133338, 0.891234, 12.488629], [4.535909, 4.272744, 12.518232], [1.604628, 0.432908, 12.57908], [3.673351, -1.215377, 12.655907], [8.179902, 4.817046, 12.465288], [4.379628, 6.080215, 10.883893], [6.339331, 4.580878, 10.812544], [3.373686, 0.571774, 10.854834], [5.337766, -0.894876, 10.794255], [4.894734, 2.607948, 10.739875], [3.577124, -1.145618, 9.105618], [8.084984, 4.826305, 9.100894], [5.110451, 0.845688, 9.095494], [4.578974, 4.353916, 9.070514], [1.6394, 0.354936, 9.081324], [5.34422, -0.882883, 7.42861], [7.352173, -2.299916, 7.38806], [4.28966, 6.07189, 7.262901], [6.287084, 4.683254, 7.359254], [3.329436, 0.512091, 7.347521], [4.157301, 4.387359, 5.426536], [1.571207, 0.426425, 5.529782], [3.49681, -1.305217, 5.413226], [8.237463, 5.243591, 5.509421], [4.98335, 0.573715, 5.619063]]}}], "run_times": ["r²SCAN equation of state in the DFT code (1 atoms): 20 s on 16 vCPUs (Intel Xeon).", "vibrations with the learned potential PET-OMat (108 atoms): 93 s on 16 vCPUs (AMD EPYC).", "search for sites, and vibrations, with the learned potential PET-OMat, 4 runs (88 to 108 atoms): 121 to 307 s each on 16 vCPUs (AMD EPYC, Intel Xeon).", "r²SCAN relaxation, 2 runs (108 atoms): 507 to 1,264 s each on 16 vCPUs (AMD EPYC, Intel Xeon).", "search for the boundary's structure with the learned potential PET-OMat, 3 runs (88 to 100 atoms): 51 to 63 s each on 16 vCPUs (AMD EPYC).", "r²SCAN relaxation, 12 runs (88 to 100 atoms): 666 to 4,101 s each on 60 vCPUs (AMD EPYC, Intel Xeon)."]}